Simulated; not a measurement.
{"series": "Added H atoms in amorphous oxides with In:M = 2:1", "what_changes": "the cation M, with the O that keeps every cation fully oxidised, and the cells' size and rate of cooling where the members' names differ in them. Size alone can do as much as a cation, since In-rich cells of 60 metal atoms quenched 2 to 3% denser than those of 72. Films of In, Ga and Zn alone, but for In₂O₃ in its smaller cells, were quenched by another version of the learned potential", "about": "These values are gathered from the members' own records, and the series may have further members that aren't given here. A pair of members is compared in the methods that have both. The methods disagree on it if two put it in opposite orders, each by more than any stated margin, and it's otherwise too close to tell if one is within that margin. Signs are counted likewise. A percentage is null where the mean size is within the margin. Agreement between methods doesn't show that they're right.", "quantities": [{"quantity": "the share of sites that aren't at charge +1 with the Fermi level at the conduction edge, before any hop, in %", "methods_and_checks": [{"for": ["In:Zn = 2:1, in cells of 168 atoms, cooled at 30 K/ps", "In:Ga = 2:1, in cells of 180 atoms, cooled at 10 K/ps"], "about": "Plane-wave PAW DFT, in periodic amorphous cells of about 72 metal atoms that a learned potential quenched and r²SCAN relaxed. r²SCAN found the structures, and the hybrids are single points there. DD-PBE0 has 1/ε∞ of exact exchange, and HISS is a double range-separated hybrid. \"HSE06, relaxed\" is no single point, but has each structure converged again in HSE06. At each charge DFT relaxed starting structures about the site, and for a full shell that stayed there a learned potential proposed more. The lowest form at the site was taken, which needn't be the lowest in the cell. Where hops were searched, it then settled, step by step, into any lower minimum that it reaches with its electrons kept, either over less than 0.2 eV or, if that minimum is no hop away, by a way no higher than its lowest hop. Values are for the settled form unless they say otherwise. H was searched throughout one sphere, of radius 3.5 Å about an O, so its forms lie at different places. At +1 it's a hydroxyl. At −1 it was searched as H⁻ on metal, and separately as a hydroxyl beside two electrons that metals trap within 4.2 Å of the H, and a level takes the lower of those in each method unless it says otherwise. That second search mostly began by drawing two metals together as the O between them made way. It had no learned potential, hops or settling, so how fast its form arises is unknown, and charge 0 wasn't started from it. A formation energy has the Fermi level at the conduction edge, counts O from ½O₂ and H from ½H₂ at rest, and has Kumagai and Oba's correction for a charge's images. A level (q/q′) is the Fermi level at which those charges tie. Levels are counted from the same method's conduction edge in the perfect cell, with its atoms at rest, so a negative one is in the gap and a positive one in the band. A site that traps nothing in r²SCAN counts as a donor in the hybrids too, in which no search was made. From each method's conduction edge, 29 levels lay on average 0.57 eV higher in r²SCAN than in the RPA with G₀W₀'s edge, and 0.40 higher in HSE06 (19 and 14% of G₀W₀'s gap). DD-PBE0's and HISS's differed from the RPA's by 2 and 5% of it (root mean squares), though their gaps are 17% wider. In a larger sample r²SCAN's offset from the RPA was about 60% greater in Ga₂O₃ than in In-rich films, and HSE06's 35% (from seven and eight levels), so both probably understate a fall in levels with Ga. Shallow forms may ionise in a larger cell, and are commonest in films with little Ga. We found no measured thermodynamic level or formation energy of this defect in an amorphous film, so those and their trends with composition are unchecked. r²SCAN and HSE06 make H a shallow donor in crystalline ZnO, In₂O₃ and β-Ga₂O₃, as H or muonium is observed to be, while DD-PBE0 and HISS put its (+1/−1) level 0.3 eV under β-Ga₂O₃'s conduction edge. In dense amorphous InGaZnO₄ each method makes the lowest H⁺ stabler than the lowest H⁻ up to the conduction edge, in all eight cells, and in HSE06 no neutral atom was stable at any of 58 sites, as measured carriers and muons imply. A hydroxyl beside two trapped electrons, which was searched after that check, is stabler than the cell's lowest H⁺ at the edge in one of them in DD-PBE0 and HISS, and in none in r²SCAN or HSE06. With no bar set, H⁻'s filled level there (at the 50 or so sites where it stood out from the valence band) was on average 27% shallower in HSE06 than a measured state that grows with H but may be OH's, and 3 to 6% deeper in HISS and DD-PBE0. Five of hydrogen's harmonic wavenumbers in crystalline ZnO and In₂O₃ were 5.3% from measured ones in r²SCAN (root mean square, with the stretches' anharmonicity taken out), which just misses our bar of 5%. HSE06's gap of amorphous InGaZnO₄ is 21% under measured ones, and DD-PBE0's and HISS's are 8 to 9% over."}, {"for": ["In:Al = 2:1, in cells of 150 atoms, cooled at 30 K/ps"], "about": "Plane-wave PAW DFT, in periodic amorphous cells of 52 to 72 metal atoms that a learned potential quenched and r²SCAN relaxed. r²SCAN found the structures, and the hybrids are single points there. DD-PBE0 has 1/ε∞ of exact exchange, and HISS is a double range-separated hybrid. \"HSE06, relaxed\" is no single point, but has each structure converged again in HSE06. At each charge DFT relaxed starting structures about the site, and for a full shell that stayed there a learned potential proposed more. The lowest form at the site was taken, which needn't be the lowest in the cell. Where hops were searched, it then settled, step by step, into any lower minimum that it reaches with its electrons kept, either over less than 0.2 eV or, if that minimum is no hop away, by a way no higher than its lowest hop. Values are for the settled form unless they say otherwise. H was searched throughout one sphere, of radius 3.5 Å about an O, so its forms lie at different places. At +1 it's a hydroxyl. At −1 it was searched as H⁻ on metal, and separately as a hydroxyl beside two electrons that metals trap within 4.2 Å of the H, and a level takes the lower of those in each method unless it says otherwise. That second search mostly began by drawing two metals together as the O between them made way, or by making room for a lone pair on any Sn, Sb or Ge. It had no learned potential, hops or settling, so how fast its form arises is unknown, and charge 0 wasn't started from it. A formation energy has the Fermi level at the conduction edge, counts O from ½O₂ and H from ½H₂ at rest, and has Kumagai and Oba's correction for a charge's images. A level (q/q′) is the Fermi level at which those charges tie. Levels are counted from the same method's conduction edge in the perfect cell, with its atoms at rest, so a negative one is in the gap and a positive one in the band. A site that traps nothing in r²SCAN counts as a donor in the hybrids too, in which no search was made. A random sample of defects was repeated, across some tens of amorphous oxides of In or Sn with various other cations. From each method's conduction edge, 136 levels lay on average 0.53 eV higher in r²SCAN than in the RPA with G₀W₀'s edge, and 0.38 higher in HSE06 (20 and 14% of G₀W₀'s gap). DD-PBE0's and HISS's differed from the RPA's by 2 and 4% of it (root mean squares), though their gaps are 19 and 23% wider. None of those was a one-electron level, or that of a hydroxyl's own search. Shallow forms may ionise in a larger cell. Nothing that this method gives for defects in this film has been checked against measurements. Against six measured amorphous oxides with Sn or Mg, HSE06's gaps were on average 31% too narrow, and HISS's and DD-PBE0's 12 and 15% off (root mean squares). What follows is of the same method in oxides of In, Ga and Zn alone. We found no measured thermodynamic level or formation energy of this defect in an amorphous film, so those and their trends with composition are unchecked. r²SCAN and HSE06 make H a shallow donor in crystalline ZnO, In₂O₃ and β-Ga₂O₃, as H or muonium is observed to be, while DD-PBE0 and HISS put its (+1/−1) level 0.3 eV under β-Ga₂O₃'s conduction edge. In dense amorphous InGaZnO₄ each method makes the lowest H⁺ stabler than the lowest H⁻ up to the conduction edge, in all eight cells, and in HSE06 no neutral atom was stable at any of 58 sites, as measured carriers and muons imply. A hydroxyl beside two trapped electrons, which was searched after that check, is stabler than the cell's lowest H⁺ at the edge in one of them in DD-PBE0 and HISS, and in none in r²SCAN or HSE06. With no bar set, H⁻'s filled level there (at the 50 or so sites where it stood out from the valence band) was on average 27% shallower in HSE06 than a measured state that grows with H but may be OH's, and 3 to 6% deeper in HISS and DD-PBE0. Five of hydrogen's harmonic wavenumbers in crystalline ZnO and In₂O₃ were 5.3% from measured ones in r²SCAN (root mean square, with the stretches' anharmonicity taken out), which just misses our bar of 5%. HSE06's gap of amorphous InGaZnO₄ is 21% under measured ones, and DD-PBE0's and HISS's are 8 to 9% over."}], "members": [{"member": "In:Zn = 2:1, in cells of 168 atoms, cooled at 30 K/ps", "note": "Of 32 sites.", "r²SCAN": 0.0, "HSE06": 0.0, "DD-PBE0": 0.0, "HISS": 0.0}, {"member": "In:Al = 2:1, in cells of 150 atoms, cooled at 30 K/ps", "note": "Of 12 sites.", "r²SCAN": 0.0, "HSE06": 0.0, "DD-PBE0": 42.0, "HISS": 25.0}, {"member": "In:Ga = 2:1, in cells of 180 atoms, cooled at 10 K/ps", "note": "Of 32 sites.", "r²SCAN": 0.0, "HSE06": 0.0, "DD-PBE0": 0.0, "HISS": 3.0}], "agreement": {"margin": 20.0, "all methods": {"on_each_member's_sign": {"agree": 0, "disagree": 0, "too_close_to_tell": 3}, "on_each_pair's_order": {"agree": 0, "disagree": 0, "too_close_to_tell": 3}}, "HSE06 against r²SCAN": {"on_each_member's_sign": {"agree": 0, "disagree": 0, "too_close_to_tell": 3}, "on_each_pair's_order": {"agree": 0, "disagree": 0, "too_close_to_tell": 3}, "mean_difference": 0.0, "mean_absolute_difference_as_percent_of_the_mean_size": null, "mean_absolute_difference_in_changes_between_members_as_percent_of_their_mean_size": null}, "DD-PBE0 against r²SCAN": {"on_each_member's_sign": {"agree": 0, "disagree": 0, "too_close_to_tell": 3}, "on_each_pair's_order": {"agree": 0, "disagree": 0, "too_close_to_tell": 3}, "mean_difference": 14.0, "mean_absolute_difference_as_percent_of_the_mean_size": null, "mean_absolute_difference_in_changes_between_members_as_percent_of_their_mean_size": null}, "HISS against r²SCAN": {"on_each_member's_sign": {"agree": 0, "disagree": 0, "too_close_to_tell": 3}, "on_each_pair's_order": {"agree": 0, "disagree": 0, "too_close_to_tell": 3}, "mean_difference": 9.33, "mean_absolute_difference_as_percent_of_the_mean_size": null, "mean_absolute_difference_in_changes_between_members_as_percent_of_their_mean_size": null}}}, {"quantity": "the mean over sites of the level (+1/−1) from the conduction edge, in eV", "methods_and_checks": [{"for": ["In:Zn = 2:1, in cells of 168 atoms, cooled at 30 K/ps", "In:Ga = 2:1, in cells of 180 atoms, cooled at 10 K/ps"], "about": "Plane-wave PAW DFT, in periodic amorphous cells of about 72 metal atoms that a learned potential quenched and r²SCAN relaxed. r²SCAN found the structures, and the hybrids are single points there. DD-PBE0 has 1/ε∞ of exact exchange, and HISS is a double range-separated hybrid. \"HSE06, relaxed\" is no single point, but has each structure converged again in HSE06. At each charge DFT relaxed starting structures about the site, and for a full shell that stayed there a learned potential proposed more. The lowest form at the site was taken, which needn't be the lowest in the cell. Where hops were searched, it then settled, step by step, into any lower minimum that it reaches with its electrons kept, either over less than 0.2 eV or, if that minimum is no hop away, by a way no higher than its lowest hop. Values are for the settled form unless they say otherwise. H was searched throughout one sphere, of radius 3.5 Å about an O, so its forms lie at different places. At +1 it's a hydroxyl. At −1 it was searched as H⁻ on metal, and separately as a hydroxyl beside two electrons that metals trap within 4.2 Å of the H, and a level takes the lower of those in each method unless it says otherwise. That second search mostly began by drawing two metals together as the O between them made way. It had no learned potential, hops or settling, so how fast its form arises is unknown, and charge 0 wasn't started from it. A formation energy has the Fermi level at the conduction edge, counts O from ½O₂ and H from ½H₂ at rest, and has Kumagai and Oba's correction for a charge's images. A level (q/q′) is the Fermi level at which those charges tie. Levels are counted from the same method's conduction edge in the perfect cell, with its atoms at rest, so a negative one is in the gap and a positive one in the band. A site that has no such form, as one that traps nothing, has no value. Two sites of a cell that give the same values, as where they lead to one form, count once. The methods share their sites, so they can agree on a difference that is only the sites' scatter, and the margin is only about one standard error of a difference. From each method's conduction edge, 29 levels lay on average 0.57 eV higher in r²SCAN than in the RPA with G₀W₀'s edge, and 0.40 higher in HSE06 (19 and 14% of G₀W₀'s gap). DD-PBE0's and HISS's differed from the RPA's by 2 and 5% of it (root mean squares), though their gaps are 17% wider. In a larger sample r²SCAN's offset from the RPA was about 60% greater in Ga₂O₃ than in In-rich films, and HSE06's 35% (from seven and eight levels), so both probably understate a fall in levels with Ga. Shallow forms may ionise in a larger cell, and are commonest in films with little Ga. We found no measured thermodynamic level or formation energy of this defect in an amorphous film, so those and their trends with composition are unchecked. r²SCAN and HSE06 make H a shallow donor in crystalline ZnO, In₂O₃ and β-Ga₂O₃, as H or muonium is observed to be, while DD-PBE0 and HISS put its (+1/−1) level 0.3 eV under β-Ga₂O₃'s conduction edge. In dense amorphous InGaZnO₄ each method makes the lowest H⁺ stabler than the lowest H⁻ up to the conduction edge, in all eight cells, and in HSE06 no neutral atom was stable at any of 58 sites, as measured carriers and muons imply. A hydroxyl beside two trapped electrons, which was searched after that check, is stabler than the cell's lowest H⁺ at the edge in one of them in DD-PBE0 and HISS, and in none in r²SCAN or HSE06. With no bar set, H⁻'s filled level there (at the 50 or so sites where it stood out from the valence band) was on average 27% shallower in HSE06 than a measured state that grows with H but may be OH's, and 3 to 6% deeper in HISS and DD-PBE0. Five of hydrogen's harmonic wavenumbers in crystalline ZnO and In₂O₃ were 5.3% from measured ones in r²SCAN (root mean square, with the stretches' anharmonicity taken out), which just misses our bar of 5%. HSE06's gap of amorphous InGaZnO₄ is 21% under measured ones, and DD-PBE0's and HISS's are 8 to 9% over."}, {"for": ["In:Al = 2:1, in cells of 150 atoms, cooled at 30 K/ps"], "about": "Plane-wave PAW DFT, in periodic amorphous cells of 52 to 72 metal atoms that a learned potential quenched and r²SCAN relaxed. r²SCAN found the structures, and the hybrids are single points there. DD-PBE0 has 1/ε∞ of exact exchange, and HISS is a double range-separated hybrid. \"HSE06, relaxed\" is no single point, but has each structure converged again in HSE06. At each charge DFT relaxed starting structures about the site, and for a full shell that stayed there a learned potential proposed more. The lowest form at the site was taken, which needn't be the lowest in the cell. Where hops were searched, it then settled, step by step, into any lower minimum that it reaches with its electrons kept, either over less than 0.2 eV or, if that minimum is no hop away, by a way no higher than its lowest hop. Values are for the settled form unless they say otherwise. H was searched throughout one sphere, of radius 3.5 Å about an O, so its forms lie at different places. At +1 it's a hydroxyl. At −1 it was searched as H⁻ on metal, and separately as a hydroxyl beside two electrons that metals trap within 4.2 Å of the H, and a level takes the lower of those in each method unless it says otherwise. That second search mostly began by drawing two metals together as the O between them made way, or by making room for a lone pair on any Sn, Sb or Ge. It had no learned potential, hops or settling, so how fast its form arises is unknown, and charge 0 wasn't started from it. A formation energy has the Fermi level at the conduction edge, counts O from ½O₂ and H from ½H₂ at rest, and has Kumagai and Oba's correction for a charge's images. A level (q/q′) is the Fermi level at which those charges tie. Levels are counted from the same method's conduction edge in the perfect cell, with its atoms at rest, so a negative one is in the gap and a positive one in the band. A site that has no such form, as one that traps nothing, has no value. Two sites of a cell that give the same values, as where they lead to one form, count once. The methods share their sites, so they can agree on a difference that is only the sites' scatter, and the margin is only about one standard error of a difference. A random sample of defects was repeated, across some tens of amorphous oxides of In or Sn with various other cations. From each method's conduction edge, 136 levels lay on average 0.53 eV higher in r²SCAN than in the RPA with G₀W₀'s edge, and 0.38 higher in HSE06 (20 and 14% of G₀W₀'s gap). DD-PBE0's and HISS's differed from the RPA's by 2 and 4% of it (root mean squares), though their gaps are 19 and 23% wider. None of those was a one-electron level, or that of a hydroxyl's own search. Shallow forms may ionise in a larger cell. Nothing that this method gives for defects in this film has been checked against measurements. Against six measured amorphous oxides with Sn or Mg, HSE06's gaps were on average 31% too narrow, and HISS's and DD-PBE0's 12 and 15% off (root mean squares). What follows is of the same method in oxides of In, Ga and Zn alone. We found no measured thermodynamic level or formation energy of this defect in an amorphous film, so those and their trends with composition are unchecked. r²SCAN and HSE06 make H a shallow donor in crystalline ZnO, In₂O₃ and β-Ga₂O₃, as H or muonium is observed to be, while DD-PBE0 and HISS put its (+1/−1) level 0.3 eV under β-Ga₂O₃'s conduction edge. In dense amorphous InGaZnO₄ each method makes the lowest H⁺ stabler than the lowest H⁻ up to the conduction edge, in all eight cells, and in HSE06 no neutral atom was stable at any of 58 sites, as measured carriers and muons imply. A hydroxyl beside two trapped electrons, which was searched after that check, is stabler than the cell's lowest H⁺ at the edge in one of them in DD-PBE0 and HISS, and in none in r²SCAN or HSE06. With no bar set, H⁻'s filled level there (at the 50 or so sites where it stood out from the valence band) was on average 27% shallower in HSE06 than a measured state that grows with H but may be OH's, and 3 to 6% deeper in HISS and DD-PBE0. Five of hydrogen's harmonic wavenumbers in crystalline ZnO and In₂O₃ were 5.3% from measured ones in r²SCAN (root mean square, with the stretches' anharmonicity taken out), which just misses our bar of 5%. HSE06's gap of amorphous InGaZnO₄ is 21% under measured ones, and DD-PBE0's and HISS's are 8 to 9% over."}], "members": [{"member": "In:Zn = 2:1, in cells of 168 atoms, cooled at 30 K/ps", "note": "Over 26 of 32 sites, with a standard error of about 0.05. At 17 of those 26 sites it rests on a form that is shallow in r²SCAN, with a filled level over the conduction edge or within 0.3 eV of it, and half or more of such forms ionised in a larger cell.", "r²SCAN": 1.15, "HSE06": 1.01, "DD-PBE0": 0.73, "HISS": 0.73, "HSE06, relaxed": 0.96}, {"member": "In:Al = 2:1, in cells of 150 atoms, cooled at 30 K/ps", "note": "Over 12 of 12 sites, with a standard error of about 0.06. At 5 of those 12 sites it rests on a form that is shallow in r²SCAN, with a filled level over the conduction edge or within 0.3 eV of it, and half or more of such forms ionised in a larger cell of an In–Ga–Zn oxide.", "r²SCAN": 0.65, "HSE06": 0.5, "DD-PBE0": 0.09, "HISS": 0.22, "HSE06, relaxed": 0.44}, {"member": "In:Ga = 2:1, in cells of 180 atoms, cooled at 10 K/ps", "note": "Over 31 of 32 sites, with a standard error of about 0.04. At 11 of those 31 sites it rests on a form that is shallow in r²SCAN, with a filled level over the conduction edge or within 0.3 eV of it, and half or more of such forms ionised in a larger cell.", "r²SCAN": 1.13, "HSE06": 0.97, "DD-PBE0": 0.63, "HISS": 0.61, "HSE06, relaxed": 0.92}], "agreement": {"margin": 0.08, "all methods": {"on_each_member's_sign": {"agree": 3, "disagree": 0}, "on_each_pair's_order": {"agree": 2, "disagree": 0, "too_close_to_tell": 1}}, "HSE06 against r²SCAN": {"on_each_member's_sign": {"agree": 3, "disagree": 0}, "on_each_pair's_order": {"agree": 2, "disagree": 0, "too_close_to_tell": 1}, "mean_difference": -0.15, "mean_absolute_difference_as_percent_of_the_mean_size": 15.4, "mean_absolute_difference_in_changes_between_members_as_percent_of_their_mean_size": 4.0}, "DD-PBE0 against r²SCAN": {"on_each_member's_sign": {"agree": 3, "disagree": 0}, "on_each_pair's_order": {"agree": 2, "disagree": 0, "too_close_to_tell": 1}, "mean_difference": -0.493, "mean_absolute_difference_as_percent_of_the_mean_size": 50.5, "mean_absolute_difference_in_changes_between_members_as_percent_of_their_mean_size": 28.0}, "HISS against r²SCAN": {"on_each_member's_sign": {"agree": 3, "disagree": 0}, "on_each_pair's_order": {"agree": 2, "disagree": 0, "too_close_to_tell": 1}, "mean_difference": -0.457, "mean_absolute_difference_as_percent_of_the_mean_size": 46.8, "mean_absolute_difference_in_changes_between_members_as_percent_of_their_mean_size": 20.0}, "HSE06, relaxed against r²SCAN": {"on_each_member's_sign": {"agree": 3, "disagree": 0}, "on_each_pair's_order": {"agree": 2, "disagree": 0, "too_close_to_tell": 1}, "mean_difference": -0.203, "mean_absolute_difference_as_percent_of_the_mean_size": 20.8, "mean_absolute_difference_in_changes_between_members_as_percent_of_their_mean_size": 4.0}}}, {"quantity": "the mean over sites of the level (+1/−1) from the conduction edge once each charge has made the most downhill of its lowest few hops, if any, in eV", "methods_and_checks": [{"for": ["In:Zn = 2:1, in cells of 168 atoms, cooled at 30 K/ps", "In:Ga = 2:1, in cells of 180 atoms, cooled at 10 K/ps"], "about": "Plane-wave PAW DFT, in periodic amorphous cells of about 72 metal atoms that a learned potential quenched and r²SCAN relaxed. r²SCAN found the structures, and the hybrids are single points there. DD-PBE0 has 1/ε∞ of exact exchange, and HISS is a double range-separated hybrid. \"HSE06, relaxed\" is no single point, but has each structure converged again in HSE06. At each charge DFT relaxed starting structures about the site, and for a full shell that stayed there a learned potential proposed more. The lowest form at the site was taken, which needn't be the lowest in the cell. Where hops were searched, it then settled, step by step, into any lower minimum that it reaches with its electrons kept, either over less than 0.2 eV or, if that minimum is no hop away, by a way no higher than its lowest hop. Values are for the settled form unless they say otherwise. H was searched throughout one sphere, of radius 3.5 Å about an O, so its forms lie at different places. At +1 it's a hydroxyl. At −1 it was searched as H⁻ on metal, and separately as a hydroxyl beside two electrons that metals trap within 4.2 Å of the H, and a level takes the lower of those in each method unless it says otherwise. That second search mostly began by drawing two metals together as the O between them made way. It had no learned potential, hops or settling, so how fast its form arises is unknown, and charge 0 wasn't started from it. A formation energy has the Fermi level at the conduction edge, counts O from ½O₂ and H from ½H₂ at rest, and has Kumagai and Oba's correction for a charge's images. A level (q/q′) is the Fermi level at which those charges tie. Levels are counted from the same method's conduction edge in the perfect cell, with its atoms at rest, so a negative one is in the gap and a positive one in the band. A site that has no such form, as one that traps nothing, has no value. Two sites of a cell that give the same values, as where they lead to one form, count once. The methods share their sites, so they can agree on a difference that is only the sites' scatter, and the margin is only about one standard error of a difference. From each method's conduction edge, 29 levels lay on average 0.57 eV higher in r²SCAN than in the RPA with G₀W₀'s edge, and 0.40 higher in HSE06 (19 and 14% of G₀W₀'s gap). DD-PBE0's and HISS's differed from the RPA's by 2 and 5% of it (root mean squares), though their gaps are 17% wider. In a larger sample r²SCAN's offset from the RPA was about 60% greater in Ga₂O₃ than in In-rich films, and HSE06's 35% (from seven and eight levels), so both probably understate a fall in levels with Ga. Shallow forms may ionise in a larger cell, and are commonest in films with little Ga. We found no measured thermodynamic level or formation energy of this defect in an amorphous film, so those and their trends with composition are unchecked. r²SCAN and HSE06 make H a shallow donor in crystalline ZnO, In₂O₃ and β-Ga₂O₃, as H or muonium is observed to be, while DD-PBE0 and HISS put its (+1/−1) level 0.3 eV under β-Ga₂O₃'s conduction edge. In dense amorphous InGaZnO₄ each method makes the lowest H⁺ stabler than the lowest H⁻ up to the conduction edge, in all eight cells, and in HSE06 no neutral atom was stable at any of 58 sites, as measured carriers and muons imply. A hydroxyl beside two trapped electrons, which was searched after that check, is stabler than the cell's lowest H⁺ at the edge in one of them in DD-PBE0 and HISS, and in none in r²SCAN or HSE06. With no bar set, H⁻'s filled level there (at the 50 or so sites where it stood out from the valence band) was on average 27% shallower in HSE06 than a measured state that grows with H but may be OH's, and 3 to 6% deeper in HISS and DD-PBE0. Five of hydrogen's harmonic wavenumbers in crystalline ZnO and In₂O₃ were 5.3% from measured ones in r²SCAN (root mean square, with the stretches' anharmonicity taken out), which just misses our bar of 5%. HSE06's gap of amorphous InGaZnO₄ is 21% under measured ones, and DD-PBE0's and HISS's are 8 to 9% over."}, {"for": ["In:Al = 2:1, in cells of 150 atoms, cooled at 30 K/ps"], "about": "Plane-wave PAW DFT, in periodic amorphous cells of 52 to 72 metal atoms that a learned potential quenched and r²SCAN relaxed. r²SCAN found the structures, and the hybrids are single points there. DD-PBE0 has 1/ε∞ of exact exchange, and HISS is a double range-separated hybrid. \"HSE06, relaxed\" is no single point, but has each structure converged again in HSE06. At each charge DFT relaxed starting structures about the site, and for a full shell that stayed there a learned potential proposed more. The lowest form at the site was taken, which needn't be the lowest in the cell. Where hops were searched, it then settled, step by step, into any lower minimum that it reaches with its electrons kept, either over less than 0.2 eV or, if that minimum is no hop away, by a way no higher than its lowest hop. Values are for the settled form unless they say otherwise. H was searched throughout one sphere, of radius 3.5 Å about an O, so its forms lie at different places. At +1 it's a hydroxyl. At −1 it was searched as H⁻ on metal, and separately as a hydroxyl beside two electrons that metals trap within 4.2 Å of the H, and a level takes the lower of those in each method unless it says otherwise. That second search mostly began by drawing two metals together as the O between them made way, or by making room for a lone pair on any Sn, Sb or Ge. It had no learned potential, hops or settling, so how fast its form arises is unknown, and charge 0 wasn't started from it. A formation energy has the Fermi level at the conduction edge, counts O from ½O₂ and H from ½H₂ at rest, and has Kumagai and Oba's correction for a charge's images. A level (q/q′) is the Fermi level at which those charges tie. Levels are counted from the same method's conduction edge in the perfect cell, with its atoms at rest, so a negative one is in the gap and a positive one in the band. A site that has no such form, as one that traps nothing, has no value. Two sites of a cell that give the same values, as where they lead to one form, count once. The methods share their sites, so they can agree on a difference that is only the sites' scatter, and the margin is only about one standard error of a difference. A random sample of defects was repeated, across some tens of amorphous oxides of In or Sn with various other cations. From each method's conduction edge, 136 levels lay on average 0.53 eV higher in r²SCAN than in the RPA with G₀W₀'s edge, and 0.38 higher in HSE06 (20 and 14% of G₀W₀'s gap). DD-PBE0's and HISS's differed from the RPA's by 2 and 4% of it (root mean squares), though their gaps are 19 and 23% wider. None of those was a one-electron level, or that of a hydroxyl's own search. Shallow forms may ionise in a larger cell. Nothing that this method gives for defects in this film has been checked against measurements. Against six measured amorphous oxides with Sn or Mg, HSE06's gaps were on average 31% too narrow, and HISS's and DD-PBE0's 12 and 15% off (root mean squares). What follows is of the same method in oxides of In, Ga and Zn alone. We found no measured thermodynamic level or formation energy of this defect in an amorphous film, so those and their trends with composition are unchecked. r²SCAN and HSE06 make H a shallow donor in crystalline ZnO, In₂O₃ and β-Ga₂O₃, as H or muonium is observed to be, while DD-PBE0 and HISS put its (+1/−1) level 0.3 eV under β-Ga₂O₃'s conduction edge. In dense amorphous InGaZnO₄ each method makes the lowest H⁺ stabler than the lowest H⁻ up to the conduction edge, in all eight cells, and in HSE06 no neutral atom was stable at any of 58 sites, as measured carriers and muons imply. A hydroxyl beside two trapped electrons, which was searched after that check, is stabler than the cell's lowest H⁺ at the edge in one of them in DD-PBE0 and HISS, and in none in r²SCAN or HSE06. With no bar set, H⁻'s filled level there (at the 50 or so sites where it stood out from the valence band) was on average 27% shallower in HSE06 than a measured state that grows with H but may be OH's, and 3 to 6% deeper in HISS and DD-PBE0. Five of hydrogen's harmonic wavenumbers in crystalline ZnO and In₂O₃ were 5.3% from measured ones in r²SCAN (root mean square, with the stretches' anharmonicity taken out), which just misses our bar of 5%. HSE06's gap of amorphous InGaZnO₄ is 21% under measured ones, and DD-PBE0's and HISS's are 8 to 9% over."}], "members": [{"member": "In:Zn = 2:1, in cells of 168 atoms, cooled at 30 K/ps", "note": "Over 26 of 32 sites, with a standard error of about 0.05. At 17 of those 26 sites it rests on a form that is shallow in r²SCAN, with a filled level over the conduction edge or within 0.3 eV of it, and half or more of such forms ionised in a larger cell.", "r²SCAN": 1.16, "HSE06": 1.02, "DD-PBE0": 0.73, "HISS": 0.74, "HSE06, relaxed": 0.97}, {"member": "In:Al = 2:1, in cells of 150 atoms, cooled at 30 K/ps", "note": "Over 12 of 12 sites, with a standard error of about 0.06. At 5 of those 12 sites it rests on a form that is shallow in r²SCAN, with a filled level over the conduction edge or within 0.3 eV of it, and half or more of such forms ionised in a larger cell of an In–Ga–Zn oxide.", "r²SCAN": 0.65, "HSE06": 0.5, "DD-PBE0": 0.09, "HISS": 0.22, "HSE06, relaxed": 0.44}, {"member": "In:Ga = 2:1, in cells of 180 atoms, cooled at 10 K/ps", "note": "Over 31 of 32 sites, with a standard error of about 0.04. At 11 of those 31 sites it rests on a form that is shallow in r²SCAN, with a filled level over the conduction edge or within 0.3 eV of it, and half or more of such forms ionised in a larger cell.", "r²SCAN": 1.13, "HSE06": 0.98, "DD-PBE0": 0.64, "HISS": 0.62, "HSE06, relaxed": 0.93}], "agreement": {"margin": 0.08, "all methods": {"on_each_member's_sign": {"agree": 3, "disagree": 0}, "on_each_pair's_order": {"agree": 2, "disagree": 0, "too_close_to_tell": 1}}, "HSE06 against r²SCAN": {"on_each_member's_sign": {"agree": 3, "disagree": 0}, "on_each_pair's_order": {"agree": 2, "disagree": 0, "too_close_to_tell": 1}, "mean_difference": -0.147, "mean_absolute_difference_as_percent_of_the_mean_size": 15.0, "mean_absolute_difference_in_changes_between_members_as_percent_of_their_mean_size": 2.0}, "DD-PBE0 against r²SCAN": {"on_each_member's_sign": {"agree": 3, "disagree": 0}, "on_each_pair's_order": {"agree": 2, "disagree": 0, "too_close_to_tell": 1}, "mean_difference": -0.493, "mean_absolute_difference_as_percent_of_the_mean_size": 50.3, "mean_absolute_difference_in_changes_between_members_as_percent_of_their_mean_size": 25.5}, "HISS against r²SCAN": {"on_each_member's_sign": {"agree": 3, "disagree": 0}, "on_each_pair's_order": {"agree": 2, "disagree": 0, "too_close_to_tell": 1}, "mean_difference": -0.453, "mean_absolute_difference_as_percent_of_the_mean_size": 46.3, "mean_absolute_difference_in_changes_between_members_as_percent_of_their_mean_size": 17.6}, "HSE06, relaxed against r²SCAN": {"on_each_member's_sign": {"agree": 3, "disagree": 0}, "on_each_pair's_order": {"agree": 2, "disagree": 0, "too_close_to_tell": 1}, "mean_difference": -0.2, "mean_absolute_difference_as_percent_of_the_mean_size": 20.4, "mean_absolute_difference_in_changes_between_members_as_percent_of_their_mean_size": 3.9}}}, {"quantity": "the mean over sites of the formation energy at charge +1, in eV", "methods_and_checks": [{"for": ["In:Zn = 2:1, in cells of 168 atoms, cooled at 30 K/ps", "In:Ga = 2:1, in cells of 180 atoms, cooled at 10 K/ps"], "about": "Plane-wave PAW DFT, in periodic amorphous cells of about 72 metal atoms that a learned potential quenched and r²SCAN relaxed. r²SCAN found the structures, and the hybrids are single points there. DD-PBE0 has 1/ε∞ of exact exchange, and HISS is a double range-separated hybrid. \"HSE06, relaxed\" is no single point, but has each structure converged again in HSE06. At each charge DFT relaxed starting structures about the site, and for a full shell that stayed there a learned potential proposed more. The lowest form at the site was taken, which needn't be the lowest in the cell. Where hops were searched, it then settled, step by step, into any lower minimum that it reaches with its electrons kept, either over less than 0.2 eV or, if that minimum is no hop away, by a way no higher than its lowest hop. Values are for the settled form unless they say otherwise. H was searched throughout one sphere, of radius 3.5 Å about an O, so its forms lie at different places. At +1 it's a hydroxyl. At −1 it was searched as H⁻ on metal, and separately as a hydroxyl beside two electrons that metals trap within 4.2 Å of the H, and a level takes the lower of those in each method unless it says otherwise. That second search mostly began by drawing two metals together as the O between them made way. It had no learned potential, hops or settling, so how fast its form arises is unknown, and charge 0 wasn't started from it. A formation energy has the Fermi level at the conduction edge, counts O from ½O₂ and H from ½H₂ at rest, and has Kumagai and Oba's correction for a charge's images. A level (q/q′) is the Fermi level at which those charges tie. Levels are counted from the same method's conduction edge in the perfect cell, with its atoms at rest, so a negative one is in the gap and a positive one in the band. A site that has no such form, as one that traps nothing, has no value. Two sites of a cell that give the same values, as where they lead to one form, count once. The methods share their sites, so they can agree on a difference that is only the sites' scatter, and the margin is only about one standard error of a difference. From each method's conduction edge, 29 levels lay on average 0.57 eV higher in r²SCAN than in the RPA with G₀W₀'s edge, and 0.40 higher in HSE06 (19 and 14% of G₀W₀'s gap). DD-PBE0's and HISS's differed from the RPA's by 2 and 5% of it (root mean squares), though their gaps are 17% wider. In a larger sample r²SCAN's offset from the RPA was about 60% greater in Ga₂O₃ than in In-rich films, and HSE06's 35% (from seven and eight levels), so both probably understate a fall in levels with Ga. Shallow forms may ionise in a larger cell, and are commonest in films with little Ga. We found no measured thermodynamic level or formation energy of this defect in an amorphous film, so those and their trends with composition are unchecked. r²SCAN and HSE06 make H a shallow donor in crystalline ZnO, In₂O₃ and β-Ga₂O₃, as H or muonium is observed to be, while DD-PBE0 and HISS put its (+1/−1) level 0.3 eV under β-Ga₂O₃'s conduction edge. In dense amorphous InGaZnO₄ each method makes the lowest H⁺ stabler than the lowest H⁻ up to the conduction edge, in all eight cells, and in HSE06 no neutral atom was stable at any of 58 sites, as measured carriers and muons imply. A hydroxyl beside two trapped electrons, which was searched after that check, is stabler than the cell's lowest H⁺ at the edge in one of them in DD-PBE0 and HISS, and in none in r²SCAN or HSE06. With no bar set, H⁻'s filled level there (at the 50 or so sites where it stood out from the valence band) was on average 27% shallower in HSE06 than a measured state that grows with H but may be OH's, and 3 to 6% deeper in HISS and DD-PBE0. Five of hydrogen's harmonic wavenumbers in crystalline ZnO and In₂O₃ were 5.3% from measured ones in r²SCAN (root mean square, with the stretches' anharmonicity taken out), which just misses our bar of 5%. HSE06's gap of amorphous InGaZnO₄ is 21% under measured ones, and DD-PBE0's and HISS's are 8 to 9% over."}, {"for": ["In:Al = 2:1, in cells of 150 atoms, cooled at 30 K/ps"], "about": "Plane-wave PAW DFT, in periodic amorphous cells of 52 to 72 metal atoms that a learned potential quenched and r²SCAN relaxed. r²SCAN found the structures, and the hybrids are single points there. DD-PBE0 has 1/ε∞ of exact exchange, and HISS is a double range-separated hybrid. \"HSE06, relaxed\" is no single point, but has each structure converged again in HSE06. At each charge DFT relaxed starting structures about the site, and for a full shell that stayed there a learned potential proposed more. The lowest form at the site was taken, which needn't be the lowest in the cell. Where hops were searched, it then settled, step by step, into any lower minimum that it reaches with its electrons kept, either over less than 0.2 eV or, if that minimum is no hop away, by a way no higher than its lowest hop. Values are for the settled form unless they say otherwise. H was searched throughout one sphere, of radius 3.5 Å about an O, so its forms lie at different places. At +1 it's a hydroxyl. At −1 it was searched as H⁻ on metal, and separately as a hydroxyl beside two electrons that metals trap within 4.2 Å of the H, and a level takes the lower of those in each method unless it says otherwise. That second search mostly began by drawing two metals together as the O between them made way, or by making room for a lone pair on any Sn, Sb or Ge. It had no learned potential, hops or settling, so how fast its form arises is unknown, and charge 0 wasn't started from it. A formation energy has the Fermi level at the conduction edge, counts O from ½O₂ and H from ½H₂ at rest, and has Kumagai and Oba's correction for a charge's images. A level (q/q′) is the Fermi level at which those charges tie. Levels are counted from the same method's conduction edge in the perfect cell, with its atoms at rest, so a negative one is in the gap and a positive one in the band. A site that has no such form, as one that traps nothing, has no value. Two sites of a cell that give the same values, as where they lead to one form, count once. The methods share their sites, so they can agree on a difference that is only the sites' scatter, and the margin is only about one standard error of a difference. A random sample of defects was repeated, across some tens of amorphous oxides of In or Sn with various other cations. From each method's conduction edge, 136 levels lay on average 0.53 eV higher in r²SCAN than in the RPA with G₀W₀'s edge, and 0.38 higher in HSE06 (20 and 14% of G₀W₀'s gap). DD-PBE0's and HISS's differed from the RPA's by 2 and 4% of it (root mean squares), though their gaps are 19 and 23% wider. None of those was a one-electron level, or that of a hydroxyl's own search. Shallow forms may ionise in a larger cell. Nothing that this method gives for defects in this film has been checked against measurements. Against six measured amorphous oxides with Sn or Mg, HSE06's gaps were on average 31% too narrow, and HISS's and DD-PBE0's 12 and 15% off (root mean squares). What follows is of the same method in oxides of In, Ga and Zn alone. We found no measured thermodynamic level or formation energy of this defect in an amorphous film, so those and their trends with composition are unchecked. r²SCAN and HSE06 make H a shallow donor in crystalline ZnO, In₂O₃ and β-Ga₂O₃, as H or muonium is observed to be, while DD-PBE0 and HISS put its (+1/−1) level 0.3 eV under β-Ga₂O₃'s conduction edge. In dense amorphous InGaZnO₄ each method makes the lowest H⁺ stabler than the lowest H⁻ up to the conduction edge, in all eight cells, and in HSE06 no neutral atom was stable at any of 58 sites, as measured carriers and muons imply. A hydroxyl beside two trapped electrons, which was searched after that check, is stabler than the cell's lowest H⁺ at the edge in one of them in DD-PBE0 and HISS, and in none in r²SCAN or HSE06. With no bar set, H⁻'s filled level there (at the 50 or so sites where it stood out from the valence band) was on average 27% shallower in HSE06 than a measured state that grows with H but may be OH's, and 3 to 6% deeper in HISS and DD-PBE0. Five of hydrogen's harmonic wavenumbers in crystalline ZnO and In₂O₃ were 5.3% from measured ones in r²SCAN (root mean square, with the stretches' anharmonicity taken out), which just misses our bar of 5%. HSE06's gap of amorphous InGaZnO₄ is 21% under measured ones, and DD-PBE0's and HISS's are 8 to 9% over."}], "members": [{"member": "In:Zn = 2:1, in cells of 168 atoms, cooled at 30 K/ps", "note": "Over 29 of 32 sites, with a standard error of about 0.04.", "r²SCAN": -1.4, "HSE06": -1.27, "DD-PBE0": -0.99, "HISS": -0.97, "HSE06, relaxed": -1.22}, {"member": "In:Al = 2:1, in cells of 150 atoms, cooled at 30 K/ps", "note": "Over 12 of 12 sites, with a standard error of about 0.05.", "r²SCAN": -0.72, "HSE06": -0.61, "DD-PBE0": -0.19, "HISS": -0.3, "HSE06, relaxed": -0.56}, {"member": "In:Ga = 2:1, in cells of 180 atoms, cooled at 10 K/ps", "note": "Over 32 of 32 sites, with a standard error of about 0.04.", "r²SCAN": -1.11, "HSE06": -0.98, "DD-PBE0": -0.65, "HISS": -0.65, "HSE06, relaxed": -0.92}], "agreement": {"margin": 0.07, "all methods": {"on_each_member's_sign": {"agree": 3, "disagree": 0}, "on_each_pair's_order": {"agree": 3, "disagree": 0}}, "HSE06 against r²SCAN": {"on_each_member's_sign": {"agree": 3, "disagree": 0}, "on_each_pair's_order": {"agree": 3, "disagree": 0}, "mean_difference": 0.123, "mean_absolute_difference_as_percent_of_the_mean_size": 11.5, "mean_absolute_difference_in_changes_between_members_as_percent_of_their_mean_size": 2.9}, "DD-PBE0 against r²SCAN": {"on_each_member's_sign": {"agree": 3, "disagree": 0}, "on_each_pair's_order": {"agree": 3, "disagree": 0}, "mean_difference": 0.467, "mean_absolute_difference_as_percent_of_the_mean_size": 43.3, "mean_absolute_difference_in_changes_between_members_as_percent_of_their_mean_size": 17.6}, "HISS against r²SCAN": {"on_each_member's_sign": {"agree": 3, "disagree": 0}, "on_each_pair's_order": {"agree": 3, "disagree": 0}, "mean_difference": 0.437, "mean_absolute_difference_as_percent_of_the_mean_size": 40.6, "mean_absolute_difference_in_changes_between_members_as_percent_of_their_mean_size": 5.9}, "HSE06, relaxed against r²SCAN": {"on_each_member's_sign": {"agree": 3, "disagree": 0}, "on_each_pair's_order": {"agree": 3, "disagree": 0}, "mean_difference": 0.177, "mean_absolute_difference_as_percent_of_the_mean_size": 16.4, "mean_absolute_difference_in_changes_between_members_as_percent_of_their_mean_size": 4.4}}}, {"quantity": "the mean over sites of the formation energy at charge −1, in eV", "methods_and_checks": [{"for": ["In:Zn = 2:1, in cells of 168 atoms, cooled at 30 K/ps", "In:Ga = 2:1, in cells of 180 atoms, cooled at 10 K/ps"], "about": "Plane-wave PAW DFT, in periodic amorphous cells of about 72 metal atoms that a learned potential quenched and r²SCAN relaxed. r²SCAN found the structures, and the hybrids are single points there. DD-PBE0 has 1/ε∞ of exact exchange, and HISS is a double range-separated hybrid. \"HSE06, relaxed\" is no single point, but has each structure converged again in HSE06. At each charge DFT relaxed starting structures about the site, and for a full shell that stayed there a learned potential proposed more. The lowest form at the site was taken, which needn't be the lowest in the cell. Where hops were searched, it then settled, step by step, into any lower minimum that it reaches with its electrons kept, either over less than 0.2 eV or, if that minimum is no hop away, by a way no higher than its lowest hop. Values are for the settled form unless they say otherwise. H was searched throughout one sphere, of radius 3.5 Å about an O, so its forms lie at different places. At +1 it's a hydroxyl. At −1 it was searched as H⁻ on metal, and separately as a hydroxyl beside two electrons that metals trap within 4.2 Å of the H, and a level takes the lower of those in each method unless it says otherwise. That second search mostly began by drawing two metals together as the O between them made way. It had no learned potential, hops or settling, so how fast its form arises is unknown, and charge 0 wasn't started from it. A formation energy has the Fermi level at the conduction edge, counts O from ½O₂ and H from ½H₂ at rest, and has Kumagai and Oba's correction for a charge's images. A level (q/q′) is the Fermi level at which those charges tie. Levels are counted from the same method's conduction edge in the perfect cell, with its atoms at rest, so a negative one is in the gap and a positive one in the band. A site that has no such form, as one that traps nothing, has no value. Two sites of a cell that give the same values, as where they lead to one form, count once. The methods share their sites, so they can agree on a difference that is only the sites' scatter, and the margin is only about one standard error of a difference. From each method's conduction edge, 29 levels lay on average 0.57 eV higher in r²SCAN than in the RPA with G₀W₀'s edge, and 0.40 higher in HSE06 (19 and 14% of G₀W₀'s gap). DD-PBE0's and HISS's differed from the RPA's by 2 and 5% of it (root mean squares), though their gaps are 17% wider. In a larger sample r²SCAN's offset from the RPA was about 60% greater in Ga₂O₃ than in In-rich films, and HSE06's 35% (from seven and eight levels), so both probably understate a fall in levels with Ga. Shallow forms may ionise in a larger cell, and are commonest in films with little Ga. We found no measured thermodynamic level or formation energy of this defect in an amorphous film, so those and their trends with composition are unchecked. r²SCAN and HSE06 make H a shallow donor in crystalline ZnO, In₂O₃ and β-Ga₂O₃, as H or muonium is observed to be, while DD-PBE0 and HISS put its (+1/−1) level 0.3 eV under β-Ga₂O₃'s conduction edge. In dense amorphous InGaZnO₄ each method makes the lowest H⁺ stabler than the lowest H⁻ up to the conduction edge, in all eight cells, and in HSE06 no neutral atom was stable at any of 58 sites, as measured carriers and muons imply. A hydroxyl beside two trapped electrons, which was searched after that check, is stabler than the cell's lowest H⁺ at the edge in one of them in DD-PBE0 and HISS, and in none in r²SCAN or HSE06. With no bar set, H⁻'s filled level there (at the 50 or so sites where it stood out from the valence band) was on average 27% shallower in HSE06 than a measured state that grows with H but may be OH's, and 3 to 6% deeper in HISS and DD-PBE0. Five of hydrogen's harmonic wavenumbers in crystalline ZnO and In₂O₃ were 5.3% from measured ones in r²SCAN (root mean square, with the stretches' anharmonicity taken out), which just misses our bar of 5%. HSE06's gap of amorphous InGaZnO₄ is 21% under measured ones, and DD-PBE0's and HISS's are 8 to 9% over."}, {"for": ["In:Al = 2:1, in cells of 150 atoms, cooled at 30 K/ps"], "about": "Plane-wave PAW DFT, in periodic amorphous cells of 52 to 72 metal atoms that a learned potential quenched and r²SCAN relaxed. r²SCAN found the structures, and the hybrids are single points there. DD-PBE0 has 1/ε∞ of exact exchange, and HISS is a double range-separated hybrid. \"HSE06, relaxed\" is no single point, but has each structure converged again in HSE06. At each charge DFT relaxed starting structures about the site, and for a full shell that stayed there a learned potential proposed more. The lowest form at the site was taken, which needn't be the lowest in the cell. Where hops were searched, it then settled, step by step, into any lower minimum that it reaches with its electrons kept, either over less than 0.2 eV or, if that minimum is no hop away, by a way no higher than its lowest hop. Values are for the settled form unless they say otherwise. H was searched throughout one sphere, of radius 3.5 Å about an O, so its forms lie at different places. At +1 it's a hydroxyl. At −1 it was searched as H⁻ on metal, and separately as a hydroxyl beside two electrons that metals trap within 4.2 Å of the H, and a level takes the lower of those in each method unless it says otherwise. That second search mostly began by drawing two metals together as the O between them made way, or by making room for a lone pair on any Sn, Sb or Ge. It had no learned potential, hops or settling, so how fast its form arises is unknown, and charge 0 wasn't started from it. A formation energy has the Fermi level at the conduction edge, counts O from ½O₂ and H from ½H₂ at rest, and has Kumagai and Oba's correction for a charge's images. A level (q/q′) is the Fermi level at which those charges tie. Levels are counted from the same method's conduction edge in the perfect cell, with its atoms at rest, so a negative one is in the gap and a positive one in the band. A site that has no such form, as one that traps nothing, has no value. Two sites of a cell that give the same values, as where they lead to one form, count once. The methods share their sites, so they can agree on a difference that is only the sites' scatter, and the margin is only about one standard error of a difference. A random sample of defects was repeated, across some tens of amorphous oxides of In or Sn with various other cations. From each method's conduction edge, 136 levels lay on average 0.53 eV higher in r²SCAN than in the RPA with G₀W₀'s edge, and 0.38 higher in HSE06 (20 and 14% of G₀W₀'s gap). DD-PBE0's and HISS's differed from the RPA's by 2 and 4% of it (root mean squares), though their gaps are 19 and 23% wider. None of those was a one-electron level, or that of a hydroxyl's own search. Shallow forms may ionise in a larger cell. Nothing that this method gives for defects in this film has been checked against measurements. Against six measured amorphous oxides with Sn or Mg, HSE06's gaps were on average 31% too narrow, and HISS's and DD-PBE0's 12 and 15% off (root mean squares). What follows is of the same method in oxides of In, Ga and Zn alone. We found no measured thermodynamic level or formation energy of this defect in an amorphous film, so those and their trends with composition are unchecked. r²SCAN and HSE06 make H a shallow donor in crystalline ZnO, In₂O₃ and β-Ga₂O₃, as H or muonium is observed to be, while DD-PBE0 and HISS put its (+1/−1) level 0.3 eV under β-Ga₂O₃'s conduction edge. In dense amorphous InGaZnO₄ each method makes the lowest H⁺ stabler than the lowest H⁻ up to the conduction edge, in all eight cells, and in HSE06 no neutral atom was stable at any of 58 sites, as measured carriers and muons imply. A hydroxyl beside two trapped electrons, which was searched after that check, is stabler than the cell's lowest H⁺ at the edge in one of them in DD-PBE0 and HISS, and in none in r²SCAN or HSE06. With no bar set, H⁻'s filled level there (at the 50 or so sites where it stood out from the valence band) was on average 27% shallower in HSE06 than a measured state that grows with H but may be OH's, and 3 to 6% deeper in HISS and DD-PBE0. Five of hydrogen's harmonic wavenumbers in crystalline ZnO and In₂O₃ were 5.3% from measured ones in r²SCAN (root mean square, with the stretches' anharmonicity taken out), which just misses our bar of 5%. HSE06's gap of amorphous InGaZnO₄ is 21% under measured ones, and DD-PBE0's and HISS's are 8 to 9% over."}], "members": [{"member": "In:Zn = 2:1, in cells of 168 atoms, cooled at 30 K/ps", "note": "Over 26 of 32 sites, with a standard error of about 0.11. At 17 of those 26 sites it rests on a form that is shallow in r²SCAN, with a filled level over the conduction edge or within 0.3 eV of it, and half or more of such forms ionised in a larger cell.", "r²SCAN": 0.92, "HSE06": 0.76, "DD-PBE0": 0.48, "HISS": 0.5, "HSE06, relaxed": 0.71}, {"member": "In:Al = 2:1, in cells of 150 atoms, cooled at 30 K/ps", "note": "Over 12 of 12 sites, with a standard error of about 0.10. At 5 of those 12 sites it rests on a form that is shallow in r²SCAN, with a filled level over the conduction edge or within 0.3 eV of it, and half or more of such forms ionised in a larger cell of an In–Ga–Zn oxide.", "r²SCAN": 0.58, "HSE06": 0.38, "DD-PBE0": -0.02, "HISS": 0.13, "HSE06, relaxed": 0.32}, {"member": "In:Ga = 2:1, in cells of 180 atoms, cooled at 10 K/ps", "note": "Over 31 of 32 sites, with a standard error of about 0.07. At 11 of those 31 sites it rests on a form that is shallow in r²SCAN, with a filled level over the conduction edge or within 0.3 eV of it, and half or more of such forms ionised in a larger cell.", "r²SCAN": 1.15, "HSE06": 0.96, "DD-PBE0": 0.62, "HISS": 0.58, "HSE06, relaxed": 0.92}], "agreement": {"margin": 0.15, "all methods": {"on_each_member's_sign": {"agree": 2, "disagree": 0, "too_close_to_tell": 1}, "on_each_pair's_order": {"agree": 2, "disagree": 0, "too_close_to_tell": 1}}, "HSE06 against r²SCAN": {"on_each_member's_sign": {"agree": 3, "disagree": 0}, "on_each_pair's_order": {"agree": 3, "disagree": 0}, "mean_difference": -0.183, "mean_absolute_difference_as_percent_of_the_mean_size": 20.8, "mean_absolute_difference_in_changes_between_members_as_percent_of_their_mean_size": 7.0}, "DD-PBE0 against r²SCAN": {"on_each_member's_sign": {"agree": 2, "disagree": 0, "too_close_to_tell": 1}, "on_each_pair's_order": {"agree": 2, "disagree": 0, "too_close_to_tell": 1}, "mean_difference": -0.523, "mean_absolute_difference_as_percent_of_the_mean_size": 59.2, "mean_absolute_difference_in_changes_between_members_as_percent_of_their_mean_size": 28.1}, "HISS against r²SCAN": {"on_each_member's_sign": {"agree": 2, "disagree": 0, "too_close_to_tell": 1}, "on_each_pair's_order": {"agree": 2, "disagree": 0, "too_close_to_tell": 1}, "mean_difference": -0.48, "mean_absolute_difference_as_percent_of_the_mean_size": 54.3, "mean_absolute_difference_in_changes_between_members_as_percent_of_their_mean_size": 26.3}, "HSE06, relaxed against r²SCAN": {"on_each_member's_sign": {"agree": 3, "disagree": 0}, "on_each_pair's_order": {"agree": 3, "disagree": 0}, "mean_difference": -0.233, "mean_absolute_difference_as_percent_of_the_mean_size": 26.4, "mean_absolute_difference_in_changes_between_members_as_percent_of_their_mean_size": 8.8}}}, {"quantity": "the mean over sites of the highest filled Kohn–Sham level with over 8% on H, where that is near or over the valence edge, at charge −1, from the conduction edge, in eV", "methods_and_checks": [{"for": ["In:Zn = 2:1, in cells of 168 atoms, cooled at 30 K/ps", "In:Ga = 2:1, in cells of 180 atoms, cooled at 10 K/ps"], "about": "Plane-wave PAW DFT, in periodic amorphous cells of about 72 metal atoms that a learned potential quenched and r²SCAN relaxed. r²SCAN found the structures, and the hybrids are single points there. DD-PBE0 has 1/ε∞ of exact exchange, and HISS is a double range-separated hybrid. \"HSE06, relaxed\" is no single point, but has each structure converged again in HSE06. At each charge DFT relaxed starting structures about the site, and for a full shell that stayed there a learned potential proposed more. The lowest form at the site was taken, which needn't be the lowest in the cell. Where hops were searched, it then settled, step by step, into any lower minimum that it reaches with its electrons kept, either over less than 0.2 eV or, if that minimum is no hop away, by a way no higher than its lowest hop. Values are for the settled form unless they say otherwise. H was searched throughout one sphere, of radius 3.5 Å about an O, so its forms lie at different places. At +1 it's a hydroxyl. At −1 it was searched as H⁻ on metal, and separately as a hydroxyl beside two electrons that metals trap within 4.2 Å of the H, and a level takes the lower of those in each method unless it says otherwise. That second search mostly began by drawing two metals together as the O between them made way. It had no learned potential, hops or settling, so how fast its form arises is unknown, and charge 0 wasn't started from it. A formation energy has the Fermi level at the conduction edge, counts O from ½O₂ and H from ½H₂ at rest, and has Kumagai and Oba's correction for a charge's images. A level (q/q′) is the Fermi level at which those charges tie. Levels are counted from the same method's conduction edge in the perfect cell, with its atoms at rest, so a negative one is in the gap and a positive one in the band. A site that has no such form, as one that traps nothing, has no value. Two sites of a cell that give the same values, as where they lead to one form, count once. The methods share their sites, so they can agree on a difference that is only the sites' scatter, and the margin is only about one standard error of a difference. From each method's conduction edge, 29 levels lay on average 0.57 eV higher in r²SCAN than in the RPA with G₀W₀'s edge, and 0.40 higher in HSE06 (19 and 14% of G₀W₀'s gap). DD-PBE0's and HISS's differed from the RPA's by 2 and 5% of it (root mean squares), though their gaps are 17% wider. In a larger sample r²SCAN's offset from the RPA was about 60% greater in Ga₂O₃ than in In-rich films, and HSE06's 35% (from seven and eight levels), so both probably understate a fall in levels with Ga. Shallow forms may ionise in a larger cell, and are commonest in films with little Ga. We found no measured thermodynamic level or formation energy of this defect in an amorphous film, so those and their trends with composition are unchecked. r²SCAN and HSE06 make H a shallow donor in crystalline ZnO, In₂O₃ and β-Ga₂O₃, as H or muonium is observed to be, while DD-PBE0 and HISS put its (+1/−1) level 0.3 eV under β-Ga₂O₃'s conduction edge. In dense amorphous InGaZnO₄ each method makes the lowest H⁺ stabler than the lowest H⁻ up to the conduction edge, in all eight cells, and in HSE06 no neutral atom was stable at any of 58 sites, as measured carriers and muons imply. A hydroxyl beside two trapped electrons, which was searched after that check, is stabler than the cell's lowest H⁺ at the edge in one of them in DD-PBE0 and HISS, and in none in r²SCAN or HSE06. With no bar set, H⁻'s filled level there (at the 50 or so sites where it stood out from the valence band) was on average 27% shallower in HSE06 than a measured state that grows with H but may be OH's, and 3 to 6% deeper in HISS and DD-PBE0. Five of hydrogen's harmonic wavenumbers in crystalline ZnO and In₂O₃ were 5.3% from measured ones in r²SCAN (root mean square, with the stretches' anharmonicity taken out), which just misses our bar of 5%. HSE06's gap of amorphous InGaZnO₄ is 21% under measured ones, and DD-PBE0's and HISS's are 8 to 9% over."}, {"for": ["In:Al = 2:1, in cells of 150 atoms, cooled at 30 K/ps"], "about": "Plane-wave PAW DFT, in periodic amorphous cells of 52 to 72 metal atoms that a learned potential quenched and r²SCAN relaxed. r²SCAN found the structures, and the hybrids are single points there. DD-PBE0 has 1/ε∞ of exact exchange, and HISS is a double range-separated hybrid. \"HSE06, relaxed\" is no single point, but has each structure converged again in HSE06. At each charge DFT relaxed starting structures about the site, and for a full shell that stayed there a learned potential proposed more. The lowest form at the site was taken, which needn't be the lowest in the cell. Where hops were searched, it then settled, step by step, into any lower minimum that it reaches with its electrons kept, either over less than 0.2 eV or, if that minimum is no hop away, by a way no higher than its lowest hop. Values are for the settled form unless they say otherwise. H was searched throughout one sphere, of radius 3.5 Å about an O, so its forms lie at different places. At +1 it's a hydroxyl. At −1 it was searched as H⁻ on metal, and separately as a hydroxyl beside two electrons that metals trap within 4.2 Å of the H, and a level takes the lower of those in each method unless it says otherwise. That second search mostly began by drawing two metals together as the O between them made way, or by making room for a lone pair on any Sn, Sb or Ge. It had no learned potential, hops or settling, so how fast its form arises is unknown, and charge 0 wasn't started from it. A formation energy has the Fermi level at the conduction edge, counts O from ½O₂ and H from ½H₂ at rest, and has Kumagai and Oba's correction for a charge's images. A level (q/q′) is the Fermi level at which those charges tie. Levels are counted from the same method's conduction edge in the perfect cell, with its atoms at rest, so a negative one is in the gap and a positive one in the band. A site that has no such form, as one that traps nothing, has no value. Two sites of a cell that give the same values, as where they lead to one form, count once. The methods share their sites, so they can agree on a difference that is only the sites' scatter, and the margin is only about one standard error of a difference. A random sample of defects was repeated, across some tens of amorphous oxides of In or Sn with various other cations. From each method's conduction edge, 136 levels lay on average 0.53 eV higher in r²SCAN than in the RPA with G₀W₀'s edge, and 0.38 higher in HSE06 (20 and 14% of G₀W₀'s gap). DD-PBE0's and HISS's differed from the RPA's by 2 and 4% of it (root mean squares), though their gaps are 19 and 23% wider. None of those was a one-electron level, or that of a hydroxyl's own search. Shallow forms may ionise in a larger cell. Nothing that this method gives for defects in this film has been checked against measurements. Against six measured amorphous oxides with Sn or Mg, HSE06's gaps were on average 31% too narrow, and HISS's and DD-PBE0's 12 and 15% off (root mean squares). What follows is of the same method in oxides of In, Ga and Zn alone. We found no measured thermodynamic level or formation energy of this defect in an amorphous film, so those and their trends with composition are unchecked. r²SCAN and HSE06 make H a shallow donor in crystalline ZnO, In₂O₃ and β-Ga₂O₃, as H or muonium is observed to be, while DD-PBE0 and HISS put its (+1/−1) level 0.3 eV under β-Ga₂O₃'s conduction edge. In dense amorphous InGaZnO₄ each method makes the lowest H⁺ stabler than the lowest H⁻ up to the conduction edge, in all eight cells, and in HSE06 no neutral atom was stable at any of 58 sites, as measured carriers and muons imply. A hydroxyl beside two trapped electrons, which was searched after that check, is stabler than the cell's lowest H⁺ at the edge in one of them in DD-PBE0 and HISS, and in none in r²SCAN or HSE06. With no bar set, H⁻'s filled level there (at the 50 or so sites where it stood out from the valence band) was on average 27% shallower in HSE06 than a measured state that grows with H but may be OH's, and 3 to 6% deeper in HISS and DD-PBE0. Five of hydrogen's harmonic wavenumbers in crystalline ZnO and In₂O₃ were 5.3% from measured ones in r²SCAN (root mean square, with the stretches' anharmonicity taken out), which just misses our bar of 5%. HSE06's gap of amorphous InGaZnO₄ is 21% under measured ones, and DD-PBE0's and HISS's are 8 to 9% over."}], "members": [{"member": "In:Zn = 2:1, in cells of 168 atoms, cooled at 30 K/ps", "note": "Over 24 of 32 sites, with a standard error of about 0.05. It leaves out any site whose level is buried in the valence band in one of these methods, and so may be too shallow. At 1 of those 24 sites it rests on a form that is shallow in r²SCAN, with a filled level over the conduction edge or within 0.3 eV of it, and half or more of such forms ionised in a larger cell.", "HISS": -2.36, "HSE06, relaxed": -1.62}, {"member": "In:Al = 2:1, in cells of 150 atoms, cooled at 30 K/ps", "note": "Over 11 of 12 sites, with a standard error of about 0.06. It leaves out any site whose level is buried in the valence band in one of these methods, and so may be too shallow.", "r²SCAN": -1.29, "HSE06": -2.1, "DD-PBE0": -3.08, "HISS": -2.89, "HSE06, relaxed": -2.17}, {"member": "In:Ga = 2:1, in cells of 180 atoms, cooled at 10 K/ps", "note": "Over 24 of 32 sites, with a standard error of about 0.03. It leaves out any site whose level is buried in the valence band in one of these methods, and so may be too shallow.", "r²SCAN": -1.08, "HSE06": -1.92, "DD-PBE0": -2.68, "HISS": -2.75, "HSE06, relaxed": -1.98}], "agreement": {"margin": 0.09, "all methods": {"on_each_member's_sign": {"agree": 3, "disagree": 0}, "on_each_pair's_order": {"agree": 3, "disagree": 0}}, "HSE06, relaxed against HISS": {"on_each_member's_sign": {"agree": 3, "disagree": 0}, "on_each_pair's_order": {"agree": 3, "disagree": 0}, "mean_difference": 0.743, "mean_absolute_difference_as_percent_of_the_mean_size": 27.9, "mean_absolute_difference_in_changes_between_members_as_percent_of_their_mean_size": 9.4}, "r²SCAN against HISS": {"on_each_member's_sign": {"agree": 2, "disagree": 0}, "on_each_pair's_order": {"agree": 1, "disagree": 0}, "mean_difference": 1.64, "mean_absolute_difference_as_percent_of_the_mean_size": 58.0, "mean_absolute_difference_in_changes_between_members_as_percent_of_their_mean_size": 50.0}, "HSE06 against HISS": {"on_each_member's_sign": {"agree": 2, "disagree": 0}, "on_each_pair's_order": {"agree": 1, "disagree": 0}, "mean_difference": 0.81, "mean_absolute_difference_as_percent_of_the_mean_size": 28.7, "mean_absolute_difference_in_changes_between_members_as_percent_of_their_mean_size": 28.6}, "DD-PBE0 against HISS": {"on_each_member's_sign": {"agree": 2, "disagree": 0}, "on_each_pair's_order": {"agree": 1, "disagree": 0}, "mean_difference": -0.06, "mean_absolute_difference_as_percent_of_the_mean_size": 4.6, "mean_absolute_difference_in_changes_between_members_as_percent_of_their_mean_size": 185.7}}}, {"quantity": "the mean over sites of the trapped electrons' Kohn–Sham level, where it's the highest filled one, at charge −1, from the conduction edge, in eV", "methods_and_checks": [{"for": ["In:Zn = 2:1, in cells of 168 atoms, cooled at 30 K/ps", "In:Ga = 2:1, in cells of 180 atoms, cooled at 10 K/ps"], "about": "Plane-wave PAW DFT, in periodic amorphous cells of about 72 metal atoms that a learned potential quenched and r²SCAN relaxed. r²SCAN found the structures, and the hybrids are single points there. DD-PBE0 has 1/ε∞ of exact exchange, and HISS is a double range-separated hybrid. \"HSE06, relaxed\" is no single point, but has each structure converged again in HSE06. At each charge DFT relaxed starting structures about the site, and for a full shell that stayed there a learned potential proposed more. The lowest form at the site was taken, which needn't be the lowest in the cell. Where hops were searched, it then settled, step by step, into any lower minimum that it reaches with its electrons kept, either over less than 0.2 eV or, if that minimum is no hop away, by a way no higher than its lowest hop. Values are for the settled form unless they say otherwise. H was searched throughout one sphere, of radius 3.5 Å about an O, so its forms lie at different places. At +1 it's a hydroxyl. At −1 it was searched as H⁻ on metal, and separately as a hydroxyl beside two electrons that metals trap within 4.2 Å of the H, and a level takes the lower of those in each method unless it says otherwise. That second search mostly began by drawing two metals together as the O between them made way. It had no learned potential, hops or settling, so how fast its form arises is unknown, and charge 0 wasn't started from it. A formation energy has the Fermi level at the conduction edge, counts O from ½O₂ and H from ½H₂ at rest, and has Kumagai and Oba's correction for a charge's images. A level (q/q′) is the Fermi level at which those charges tie. Levels are counted from the same method's conduction edge in the perfect cell, with its atoms at rest, so a negative one is in the gap and a positive one in the band. A site that has no such form, as one that traps nothing, has no value. Two sites of a cell that give the same values, as where they lead to one form, count once. The methods share their sites, so they can agree on a difference that is only the sites' scatter, and the margin is only about one standard error of a difference. From each method's conduction edge, 29 levels lay on average 0.57 eV higher in r²SCAN than in the RPA with G₀W₀'s edge, and 0.40 higher in HSE06 (19 and 14% of G₀W₀'s gap). DD-PBE0's and HISS's differed from the RPA's by 2 and 5% of it (root mean squares), though their gaps are 17% wider. In a larger sample r²SCAN's offset from the RPA was about 60% greater in Ga₂O₃ than in In-rich films, and HSE06's 35% (from seven and eight levels), so both probably understate a fall in levels with Ga. Shallow forms may ionise in a larger cell, and are commonest in films with little Ga. We found no measured thermodynamic level or formation energy of this defect in an amorphous film, so those and their trends with composition are unchecked. r²SCAN and HSE06 make H a shallow donor in crystalline ZnO, In₂O₃ and β-Ga₂O₃, as H or muonium is observed to be, while DD-PBE0 and HISS put its (+1/−1) level 0.3 eV under β-Ga₂O₃'s conduction edge. In dense amorphous InGaZnO₄ each method makes the lowest H⁺ stabler than the lowest H⁻ up to the conduction edge, in all eight cells, and in HSE06 no neutral atom was stable at any of 58 sites, as measured carriers and muons imply. A hydroxyl beside two trapped electrons, which was searched after that check, is stabler than the cell's lowest H⁺ at the edge in one of them in DD-PBE0 and HISS, and in none in r²SCAN or HSE06. With no bar set, H⁻'s filled level there (at the 50 or so sites where it stood out from the valence band) was on average 27% shallower in HSE06 than a measured state that grows with H but may be OH's, and 3 to 6% deeper in HISS and DD-PBE0. Five of hydrogen's harmonic wavenumbers in crystalline ZnO and In₂O₃ were 5.3% from measured ones in r²SCAN (root mean square, with the stretches' anharmonicity taken out), which just misses our bar of 5%. HSE06's gap of amorphous InGaZnO₄ is 21% under measured ones, and DD-PBE0's and HISS's are 8 to 9% over."}, {"for": ["In:Al = 2:1, in cells of 150 atoms, cooled at 30 K/ps"], "about": "Plane-wave PAW DFT, in periodic amorphous cells of 52 to 72 metal atoms that a learned potential quenched and r²SCAN relaxed. r²SCAN found the structures, and the hybrids are single points there. DD-PBE0 has 1/ε∞ of exact exchange, and HISS is a double range-separated hybrid. \"HSE06, relaxed\" is no single point, but has each structure converged again in HSE06. At each charge DFT relaxed starting structures about the site, and for a full shell that stayed there a learned potential proposed more. The lowest form at the site was taken, which needn't be the lowest in the cell. Where hops were searched, it then settled, step by step, into any lower minimum that it reaches with its electrons kept, either over less than 0.2 eV or, if that minimum is no hop away, by a way no higher than its lowest hop. Values are for the settled form unless they say otherwise. H was searched throughout one sphere, of radius 3.5 Å about an O, so its forms lie at different places. At +1 it's a hydroxyl. At −1 it was searched as H⁻ on metal, and separately as a hydroxyl beside two electrons that metals trap within 4.2 Å of the H, and a level takes the lower of those in each method unless it says otherwise. That second search mostly began by drawing two metals together as the O between them made way, or by making room for a lone pair on any Sn, Sb or Ge. It had no learned potential, hops or settling, so how fast its form arises is unknown, and charge 0 wasn't started from it. A formation energy has the Fermi level at the conduction edge, counts O from ½O₂ and H from ½H₂ at rest, and has Kumagai and Oba's correction for a charge's images. A level (q/q′) is the Fermi level at which those charges tie. Levels are counted from the same method's conduction edge in the perfect cell, with its atoms at rest, so a negative one is in the gap and a positive one in the band. A site that has no such form, as one that traps nothing, has no value. Two sites of a cell that give the same values, as where they lead to one form, count once. The methods share their sites, so they can agree on a difference that is only the sites' scatter, and the margin is only about one standard error of a difference. A random sample of defects was repeated, across some tens of amorphous oxides of In or Sn with various other cations. From each method's conduction edge, 136 levels lay on average 0.53 eV higher in r²SCAN than in the RPA with G₀W₀'s edge, and 0.38 higher in HSE06 (20 and 14% of G₀W₀'s gap). DD-PBE0's and HISS's differed from the RPA's by 2 and 4% of it (root mean squares), though their gaps are 19 and 23% wider. None of those was a one-electron level, or that of a hydroxyl's own search. Shallow forms may ionise in a larger cell. Nothing that this method gives for defects in this film has been checked against measurements. Against six measured amorphous oxides with Sn or Mg, HSE06's gaps were on average 31% too narrow, and HISS's and DD-PBE0's 12 and 15% off (root mean squares). What follows is of the same method in oxides of In, Ga and Zn alone. We found no measured thermodynamic level or formation energy of this defect in an amorphous film, so those and their trends with composition are unchecked. r²SCAN and HSE06 make H a shallow donor in crystalline ZnO, In₂O₃ and β-Ga₂O₃, as H or muonium is observed to be, while DD-PBE0 and HISS put its (+1/−1) level 0.3 eV under β-Ga₂O₃'s conduction edge. In dense amorphous InGaZnO₄ each method makes the lowest H⁺ stabler than the lowest H⁻ up to the conduction edge, in all eight cells, and in HSE06 no neutral atom was stable at any of 58 sites, as measured carriers and muons imply. A hydroxyl beside two trapped electrons, which was searched after that check, is stabler than the cell's lowest H⁺ at the edge in one of them in DD-PBE0 and HISS, and in none in r²SCAN or HSE06. With no bar set, H⁻'s filled level there (at the 50 or so sites where it stood out from the valence band) was on average 27% shallower in HSE06 than a measured state that grows with H but may be OH's, and 3 to 6% deeper in HISS and DD-PBE0. Five of hydrogen's harmonic wavenumbers in crystalline ZnO and In₂O₃ were 5.3% from measured ones in r²SCAN (root mean square, with the stretches' anharmonicity taken out), which just misses our bar of 5%. HSE06's gap of amorphous InGaZnO₄ is 21% under measured ones, and DD-PBE0's and HISS's are 8 to 9% over."}], "members": [{"member": "In:Zn = 2:1, in cells of 168 atoms, cooled at 30 K/ps", "note": "Over 27 of 32 sites, with a standard error of about 0.07. It leaves out any site whose level is buried in the valence band in one of these methods, and so may be too shallow. At 22 of those 27 sites it rests on a form that is shallow in r²SCAN, with a filled level over the conduction edge or within 0.3 eV of it, and half or more of such forms ionised in a larger cell.", "r²SCAN": -0.02, "HSE06": -0.48, "DD-PBE0": -1.09, "HISS": -0.9, "HSE06, relaxed": -0.66}, {"member": "In:Al = 2:1, in cells of 150 atoms, cooled at 30 K/ps", "note": "Over 12 of 12 sites, with a standard error of about 0.15. It leaves out any site whose level is buried in the valence band in one of these methods, and so may be too shallow. At 5 of those 12 sites it rests on a form that is shallow in r²SCAN, with a filled level over the conduction edge or within 0.3 eV of it, and half or more of such forms ionised in a larger cell of an In–Ga–Zn oxide.", "r²SCAN": -0.36, "HSE06": -0.86, "DD-PBE0": -1.73, "HISS": -1.3, "HSE06, relaxed": -1.04}, {"member": "In:Ga = 2:1, in cells of 180 atoms, cooled at 10 K/ps", "note": "Over 30 of 32 sites, with a standard error of about 0.06. It leaves out any site whose level is buried in the valence band in one of these methods, and so may be too shallow. At 17 of those 30 sites it rests on a form that is shallow in r²SCAN, with a filled level over the conduction edge or within 0.3 eV of it, and half or more of such forms ionised in a larger cell.", "r²SCAN": -0.23, "HSE06": -0.73, "DD-PBE0": -1.43, "HISS": -1.21, "HSE06, relaxed": -0.9}], "agreement": {"margin": 0.21, "all methods": {"on_each_member's_sign": {"agree": 2, "disagree": 0, "too_close_to_tell": 1}, "on_each_pair's_order": {"agree": 1, "disagree": 0, "too_close_to_tell": 2}}, "HSE06 against r²SCAN": {"on_each_member's_sign": {"agree": 2, "disagree": 0, "too_close_to_tell": 1}, "on_each_pair's_order": {"agree": 1, "disagree": 0, "too_close_to_tell": 2}, "mean_difference": -0.487, "mean_absolute_difference_as_percent_of_the_mean_size": null, "mean_absolute_difference_in_changes_between_members_as_percent_of_their_mean_size": 11.8}, "DD-PBE0 against r²SCAN": {"on_each_member's_sign": {"agree": 2, "disagree": 0, "too_close_to_tell": 1}, "on_each_pair's_order": {"agree": 1, "disagree": 0, "too_close_to_tell": 2}, "mean_difference": -1.21, "mean_absolute_difference_as_percent_of_the_mean_size": null, "mean_absolute_difference_in_changes_between_members_as_percent_of_their_mean_size": 88.2}, "HISS against r²SCAN": {"on_each_member's_sign": {"agree": 2, "disagree": 0, "too_close_to_tell": 1}, "on_each_pair's_order": {"agree": 1, "disagree": 0, "too_close_to_tell": 2}, "mean_difference": -0.933, "mean_absolute_difference_as_percent_of_the_mean_size": null, "mean_absolute_difference_in_changes_between_members_as_percent_of_their_mean_size": 29.4}, "HSE06, relaxed against r²SCAN": {"on_each_member's_sign": {"agree": 2, "disagree": 0, "too_close_to_tell": 1}, "on_each_pair's_order": {"agree": 1, "disagree": 0, "too_close_to_tell": 2}, "mean_difference": -0.663, "mean_absolute_difference_as_percent_of_the_mean_size": null, "mean_absolute_difference_in_changes_between_members_as_percent_of_their_mean_size": 11.8}}}, {"quantity": "the mean over sites of the level (+1/−1) from the conduction edge with H⁻ alone at −1, in eV", "methods_and_checks": [{"for": ["In:Zn = 2:1, in cells of 168 atoms, cooled at 30 K/ps", "In:Ga = 2:1, in cells of 180 atoms, cooled at 10 K/ps"], "about": "Plane-wave PAW DFT, in periodic amorphous cells of about 72 metal atoms that a learned potential quenched and r²SCAN relaxed. r²SCAN found the structures, and the hybrids are single points there. DD-PBE0 has 1/ε∞ of exact exchange, and HISS is a double range-separated hybrid. \"HSE06, relaxed\" is no single point, but has each structure converged again in HSE06. At each charge DFT relaxed starting structures about the site, and for a full shell that stayed there a learned potential proposed more. The lowest form at the site was taken, which needn't be the lowest in the cell. Where hops were searched, it then settled, step by step, into any lower minimum that it reaches with its electrons kept, either over less than 0.2 eV or, if that minimum is no hop away, by a way no higher than its lowest hop. Values are for the settled form unless they say otherwise. H was searched throughout one sphere, of radius 3.5 Å about an O, so its forms lie at different places. At +1 it's a hydroxyl. At −1 it was searched as H⁻ on metal, and separately as a hydroxyl beside two electrons that metals trap within 4.2 Å of the H, and a level takes the lower of those in each method unless it says otherwise. That second search mostly began by drawing two metals together as the O between them made way. It had no learned potential, hops or settling, so how fast its form arises is unknown, and charge 0 wasn't started from it. A formation energy has the Fermi level at the conduction edge, counts O from ½O₂ and H from ½H₂ at rest, and has Kumagai and Oba's correction for a charge's images. A level (q/q′) is the Fermi level at which those charges tie. Levels are counted from the same method's conduction edge in the perfect cell, with its atoms at rest, so a negative one is in the gap and a positive one in the band. A site that has no such form, as one that traps nothing, has no value. Two sites of a cell that give the same values, as where they lead to one form, count once. The methods share their sites, so they can agree on a difference that is only the sites' scatter, and the margin is only about one standard error of a difference. From each method's conduction edge, 29 levels lay on average 0.57 eV higher in r²SCAN than in the RPA with G₀W₀'s edge, and 0.40 higher in HSE06 (19 and 14% of G₀W₀'s gap). DD-PBE0's and HISS's differed from the RPA's by 2 and 5% of it (root mean squares), though their gaps are 17% wider. In a larger sample r²SCAN's offset from the RPA was about 60% greater in Ga₂O₃ than in In-rich films, and HSE06's 35% (from seven and eight levels), so both probably understate a fall in levels with Ga. Shallow forms may ionise in a larger cell, and are commonest in films with little Ga. We found no measured thermodynamic level or formation energy of this defect in an amorphous film, so those and their trends with composition are unchecked. r²SCAN and HSE06 make H a shallow donor in crystalline ZnO, In₂O₃ and β-Ga₂O₃, as H or muonium is observed to be, while DD-PBE0 and HISS put its (+1/−1) level 0.3 eV under β-Ga₂O₃'s conduction edge. In dense amorphous InGaZnO₄ each method makes the lowest H⁺ stabler than the lowest H⁻ up to the conduction edge, in all eight cells, and in HSE06 no neutral atom was stable at any of 58 sites, as measured carriers and muons imply. A hydroxyl beside two trapped electrons, which was searched after that check, is stabler than the cell's lowest H⁺ at the edge in one of them in DD-PBE0 and HISS, and in none in r²SCAN or HSE06. With no bar set, H⁻'s filled level there (at the 50 or so sites where it stood out from the valence band) was on average 27% shallower in HSE06 than a measured state that grows with H but may be OH's, and 3 to 6% deeper in HISS and DD-PBE0. Five of hydrogen's harmonic wavenumbers in crystalline ZnO and In₂O₃ were 5.3% from measured ones in r²SCAN (root mean square, with the stretches' anharmonicity taken out), which just misses our bar of 5%. HSE06's gap of amorphous InGaZnO₄ is 21% under measured ones, and DD-PBE0's and HISS's are 8 to 9% over."}, {"for": ["In:Al = 2:1, in cells of 150 atoms, cooled at 30 K/ps"], "about": "Plane-wave PAW DFT, in periodic amorphous cells of 52 to 72 metal atoms that a learned potential quenched and r²SCAN relaxed. r²SCAN found the structures, and the hybrids are single points there. DD-PBE0 has 1/ε∞ of exact exchange, and HISS is a double range-separated hybrid. \"HSE06, relaxed\" is no single point, but has each structure converged again in HSE06. At each charge DFT relaxed starting structures about the site, and for a full shell that stayed there a learned potential proposed more. The lowest form at the site was taken, which needn't be the lowest in the cell. Where hops were searched, it then settled, step by step, into any lower minimum that it reaches with its electrons kept, either over less than 0.2 eV or, if that minimum is no hop away, by a way no higher than its lowest hop. Values are for the settled form unless they say otherwise. H was searched throughout one sphere, of radius 3.5 Å about an O, so its forms lie at different places. At +1 it's a hydroxyl. At −1 it was searched as H⁻ on metal, and separately as a hydroxyl beside two electrons that metals trap within 4.2 Å of the H, and a level takes the lower of those in each method unless it says otherwise. That second search mostly began by drawing two metals together as the O between them made way, or by making room for a lone pair on any Sn, Sb or Ge. It had no learned potential, hops or settling, so how fast its form arises is unknown, and charge 0 wasn't started from it. A formation energy has the Fermi level at the conduction edge, counts O from ½O₂ and H from ½H₂ at rest, and has Kumagai and Oba's correction for a charge's images. A level (q/q′) is the Fermi level at which those charges tie. Levels are counted from the same method's conduction edge in the perfect cell, with its atoms at rest, so a negative one is in the gap and a positive one in the band. A site that has no such form, as one that traps nothing, has no value. Two sites of a cell that give the same values, as where they lead to one form, count once. The methods share their sites, so they can agree on a difference that is only the sites' scatter, and the margin is only about one standard error of a difference. A random sample of defects was repeated, across some tens of amorphous oxides of In or Sn with various other cations. From each method's conduction edge, 136 levels lay on average 0.53 eV higher in r²SCAN than in the RPA with G₀W₀'s edge, and 0.38 higher in HSE06 (20 and 14% of G₀W₀'s gap). DD-PBE0's and HISS's differed from the RPA's by 2 and 4% of it (root mean squares), though their gaps are 19 and 23% wider. None of those was a one-electron level, or that of a hydroxyl's own search. Shallow forms may ionise in a larger cell. Nothing that this method gives for defects in this film has been checked against measurements. Against six measured amorphous oxides with Sn or Mg, HSE06's gaps were on average 31% too narrow, and HISS's and DD-PBE0's 12 and 15% off (root mean squares). What follows is of the same method in oxides of In, Ga and Zn alone. We found no measured thermodynamic level or formation energy of this defect in an amorphous film, so those and their trends with composition are unchecked. r²SCAN and HSE06 make H a shallow donor in crystalline ZnO, In₂O₃ and β-Ga₂O₃, as H or muonium is observed to be, while DD-PBE0 and HISS put its (+1/−1) level 0.3 eV under β-Ga₂O₃'s conduction edge. In dense amorphous InGaZnO₄ each method makes the lowest H⁺ stabler than the lowest H⁻ up to the conduction edge, in all eight cells, and in HSE06 no neutral atom was stable at any of 58 sites, as measured carriers and muons imply. A hydroxyl beside two trapped electrons, which was searched after that check, is stabler than the cell's lowest H⁺ at the edge in one of them in DD-PBE0 and HISS, and in none in r²SCAN or HSE06. With no bar set, H⁻'s filled level there (at the 50 or so sites where it stood out from the valence band) was on average 27% shallower in HSE06 than a measured state that grows with H but may be OH's, and 3 to 6% deeper in HISS and DD-PBE0. Five of hydrogen's harmonic wavenumbers in crystalline ZnO and In₂O₃ were 5.3% from measured ones in r²SCAN (root mean square, with the stretches' anharmonicity taken out), which just misses our bar of 5%. HSE06's gap of amorphous InGaZnO₄ is 21% under measured ones, and DD-PBE0's and HISS's are 8 to 9% over."}], "members": [{"member": "In:Zn = 2:1, in cells of 168 atoms, cooled at 30 K/ps", "note": "Over 28 of 32 sites, with a standard error of about 0.04. At 1 of those 28 sites it rests on a form that is shallow in r²SCAN, with a filled level over the conduction edge or within 0.3 eV of it, and half or more of such forms ionised in a larger cell.", "r²SCAN": 1.46, "HSE06": 1.35, "DD-PBE0": 1.06, "HISS": 1.0, "HSE06, relaxed": 1.3}, {"member": "In:Al = 2:1, in cells of 150 atoms, cooled at 30 K/ps", "note": "Over 12 of 12 sites, with a standard error of about 0.05.", "r²SCAN": 0.92, "HSE06": 0.79, "DD-PBE0": 0.36, "HISS": 0.44, "HSE06, relaxed": 0.75}, {"member": "In:Ga = 2:1, in cells of 180 atoms, cooled at 10 K/ps", "note": "Over 30 of 32 sites, with a standard error of about 0.04.", "r²SCAN": 1.3, "HSE06": 1.17, "DD-PBE0": 0.83, "HISS": 0.78, "HSE06, relaxed": 1.13}], "agreement": {"margin": 0.07, "all methods": {"on_each_member's_sign": {"agree": 3, "disagree": 0}, "on_each_pair's_order": {"agree": 3, "disagree": 0}}, "HSE06 against r²SCAN": {"on_each_member's_sign": {"agree": 3, "disagree": 0}, "on_each_pair's_order": {"agree": 3, "disagree": 0}, "mean_difference": -0.123, "mean_absolute_difference_as_percent_of_the_mean_size": 10.1, "mean_absolute_difference_in_changes_between_members_as_percent_of_their_mean_size": 3.7}, "DD-PBE0 against r²SCAN": {"on_each_member's_sign": {"agree": 3, "disagree": 0}, "on_each_pair's_order": {"agree": 3, "disagree": 0}, "mean_difference": -0.477, "mean_absolute_difference_as_percent_of_the_mean_size": 38.9, "mean_absolute_difference_in_changes_between_members_as_percent_of_their_mean_size": 29.6}, "HISS against r²SCAN": {"on_each_member's_sign": {"agree": 3, "disagree": 0}, "on_each_pair's_order": {"agree": 3, "disagree": 0}, "mean_difference": -0.487, "mean_absolute_difference_as_percent_of_the_mean_size": 39.7, "mean_absolute_difference_in_changes_between_members_as_percent_of_their_mean_size": 11.1}, "HSE06, relaxed against r²SCAN": {"on_each_member's_sign": {"agree": 3, "disagree": 0}, "on_each_pair's_order": {"agree": 3, "disagree": 0}, "mean_difference": -0.167, "mean_absolute_difference_as_percent_of_the_mean_size": 13.6, "mean_absolute_difference_in_changes_between_members_as_percent_of_their_mean_size": 1.9}}}, {"quantity": "the mean over sites of the formation energy at charge −1 with H⁻ alone, in eV", "methods_and_checks": [{"for": ["In:Zn = 2:1, in cells of 168 atoms, cooled at 30 K/ps", "In:Ga = 2:1, in cells of 180 atoms, cooled at 10 K/ps"], "about": "Plane-wave PAW DFT, in periodic amorphous cells of about 72 metal atoms that a learned potential quenched and r²SCAN relaxed. r²SCAN found the structures, and the hybrids are single points there. DD-PBE0 has 1/ε∞ of exact exchange, and HISS is a double range-separated hybrid. \"HSE06, relaxed\" is no single point, but has each structure converged again in HSE06. At each charge DFT relaxed starting structures about the site, and for a full shell that stayed there a learned potential proposed more. The lowest form at the site was taken, which needn't be the lowest in the cell. Where hops were searched, it then settled, step by step, into any lower minimum that it reaches with its electrons kept, either over less than 0.2 eV or, if that minimum is no hop away, by a way no higher than its lowest hop. Values are for the settled form unless they say otherwise. H was searched throughout one sphere, of radius 3.5 Å about an O, so its forms lie at different places. At +1 it's a hydroxyl. At −1 it was searched as H⁻ on metal, and separately as a hydroxyl beside two electrons that metals trap within 4.2 Å of the H, and a level takes the lower of those in each method unless it says otherwise. That second search mostly began by drawing two metals together as the O between them made way. It had no learned potential, hops or settling, so how fast its form arises is unknown, and charge 0 wasn't started from it. A formation energy has the Fermi level at the conduction edge, counts O from ½O₂ and H from ½H₂ at rest, and has Kumagai and Oba's correction for a charge's images. A level (q/q′) is the Fermi level at which those charges tie. Levels are counted from the same method's conduction edge in the perfect cell, with its atoms at rest, so a negative one is in the gap and a positive one in the band. A site that has no such form, as one that traps nothing, has no value. Two sites of a cell that give the same values, as where they lead to one form, count once. The methods share their sites, so they can agree on a difference that is only the sites' scatter, and the margin is only about one standard error of a difference. From each method's conduction edge, 29 levels lay on average 0.57 eV higher in r²SCAN than in the RPA with G₀W₀'s edge, and 0.40 higher in HSE06 (19 and 14% of G₀W₀'s gap). DD-PBE0's and HISS's differed from the RPA's by 2 and 5% of it (root mean squares), though their gaps are 17% wider. In a larger sample r²SCAN's offset from the RPA was about 60% greater in Ga₂O₃ than in In-rich films, and HSE06's 35% (from seven and eight levels), so both probably understate a fall in levels with Ga. Shallow forms may ionise in a larger cell, and are commonest in films with little Ga. We found no measured thermodynamic level or formation energy of this defect in an amorphous film, so those and their trends with composition are unchecked. r²SCAN and HSE06 make H a shallow donor in crystalline ZnO, In₂O₃ and β-Ga₂O₃, as H or muonium is observed to be, while DD-PBE0 and HISS put its (+1/−1) level 0.3 eV under β-Ga₂O₃'s conduction edge. In dense amorphous InGaZnO₄ each method makes the lowest H⁺ stabler than the lowest H⁻ up to the conduction edge, in all eight cells, and in HSE06 no neutral atom was stable at any of 58 sites, as measured carriers and muons imply. A hydroxyl beside two trapped electrons, which was searched after that check, is stabler than the cell's lowest H⁺ at the edge in one of them in DD-PBE0 and HISS, and in none in r²SCAN or HSE06. With no bar set, H⁻'s filled level there (at the 50 or so sites where it stood out from the valence band) was on average 27% shallower in HSE06 than a measured state that grows with H but may be OH's, and 3 to 6% deeper in HISS and DD-PBE0. Five of hydrogen's harmonic wavenumbers in crystalline ZnO and In₂O₃ were 5.3% from measured ones in r²SCAN (root mean square, with the stretches' anharmonicity taken out), which just misses our bar of 5%. HSE06's gap of amorphous InGaZnO₄ is 21% under measured ones, and DD-PBE0's and HISS's are 8 to 9% over."}, {"for": ["In:Al = 2:1, in cells of 150 atoms, cooled at 30 K/ps"], "about": "Plane-wave PAW DFT, in periodic amorphous cells of 52 to 72 metal atoms that a learned potential quenched and r²SCAN relaxed. r²SCAN found the structures, and the hybrids are single points there. DD-PBE0 has 1/ε∞ of exact exchange, and HISS is a double range-separated hybrid. \"HSE06, relaxed\" is no single point, but has each structure converged again in HSE06. At each charge DFT relaxed starting structures about the site, and for a full shell that stayed there a learned potential proposed more. The lowest form at the site was taken, which needn't be the lowest in the cell. Where hops were searched, it then settled, step by step, into any lower minimum that it reaches with its electrons kept, either over less than 0.2 eV or, if that minimum is no hop away, by a way no higher than its lowest hop. Values are for the settled form unless they say otherwise. H was searched throughout one sphere, of radius 3.5 Å about an O, so its forms lie at different places. At +1 it's a hydroxyl. At −1 it was searched as H⁻ on metal, and separately as a hydroxyl beside two electrons that metals trap within 4.2 Å of the H, and a level takes the lower of those in each method unless it says otherwise. That second search mostly began by drawing two metals together as the O between them made way, or by making room for a lone pair on any Sn, Sb or Ge. It had no learned potential, hops or settling, so how fast its form arises is unknown, and charge 0 wasn't started from it. A formation energy has the Fermi level at the conduction edge, counts O from ½O₂ and H from ½H₂ at rest, and has Kumagai and Oba's correction for a charge's images. A level (q/q′) is the Fermi level at which those charges tie. Levels are counted from the same method's conduction edge in the perfect cell, with its atoms at rest, so a negative one is in the gap and a positive one in the band. A site that has no such form, as one that traps nothing, has no value. Two sites of a cell that give the same values, as where they lead to one form, count once. The methods share their sites, so they can agree on a difference that is only the sites' scatter, and the margin is only about one standard error of a difference. A random sample of defects was repeated, across some tens of amorphous oxides of In or Sn with various other cations. From each method's conduction edge, 136 levels lay on average 0.53 eV higher in r²SCAN than in the RPA with G₀W₀'s edge, and 0.38 higher in HSE06 (20 and 14% of G₀W₀'s gap). DD-PBE0's and HISS's differed from the RPA's by 2 and 4% of it (root mean squares), though their gaps are 19 and 23% wider. None of those was a one-electron level, or that of a hydroxyl's own search. Shallow forms may ionise in a larger cell. Nothing that this method gives for defects in this film has been checked against measurements. Against six measured amorphous oxides with Sn or Mg, HSE06's gaps were on average 31% too narrow, and HISS's and DD-PBE0's 12 and 15% off (root mean squares). What follows is of the same method in oxides of In, Ga and Zn alone. We found no measured thermodynamic level or formation energy of this defect in an amorphous film, so those and their trends with composition are unchecked. r²SCAN and HSE06 make H a shallow donor in crystalline ZnO, In₂O₃ and β-Ga₂O₃, as H or muonium is observed to be, while DD-PBE0 and HISS put its (+1/−1) level 0.3 eV under β-Ga₂O₃'s conduction edge. In dense amorphous InGaZnO₄ each method makes the lowest H⁺ stabler than the lowest H⁻ up to the conduction edge, in all eight cells, and in HSE06 no neutral atom was stable at any of 58 sites, as measured carriers and muons imply. A hydroxyl beside two trapped electrons, which was searched after that check, is stabler than the cell's lowest H⁺ at the edge in one of them in DD-PBE0 and HISS, and in none in r²SCAN or HSE06. With no bar set, H⁻'s filled level there (at the 50 or so sites where it stood out from the valence band) was on average 27% shallower in HSE06 than a measured state that grows with H but may be OH's, and 3 to 6% deeper in HISS and DD-PBE0. Five of hydrogen's harmonic wavenumbers in crystalline ZnO and In₂O₃ were 5.3% from measured ones in r²SCAN (root mean square, with the stretches' anharmonicity taken out), which just misses our bar of 5%. HSE06's gap of amorphous InGaZnO₄ is 21% under measured ones, and DD-PBE0's and HISS's are 8 to 9% over."}], "members": [{"member": "In:Zn = 2:1, in cells of 168 atoms, cooled at 30 K/ps", "note": "Over 30 of 32 sites, with a standard error of about 0.07. At 1 of those 30 sites it rests on a form that is shallow in r²SCAN, with a filled level over the conduction edge or within 0.3 eV of it, and half or more of such forms ionised in a larger cell.", "r²SCAN": 1.49, "HSE06": 1.39, "DD-PBE0": 1.1, "HISS": 1.0, "HSE06, relaxed": 1.35}, {"member": "In:Al = 2:1, in cells of 150 atoms, cooled at 30 K/ps", "note": "Over 12 of 12 sites, with a standard error of about 0.07.", "r²SCAN": 1.12, "HSE06": 0.97, "DD-PBE0": 0.52, "HISS": 0.58, "HSE06, relaxed": 0.93}, {"member": "In:Ga = 2:1, in cells of 180 atoms, cooled at 10 K/ps", "note": "Over 30 of 32 sites, with a standard error of about 0.06.", "r²SCAN": 1.5, "HSE06": 1.35, "DD-PBE0": 1.0, "HISS": 0.9, "HSE06, relaxed": 1.33}], "agreement": {"margin": 0.1, "all methods": {"on_each_member's_sign": {"agree": 3, "disagree": 0}, "on_each_pair's_order": {"agree": 2, "disagree": 0, "too_close_to_tell": 1}}, "HSE06 against r²SCAN": {"on_each_member's_sign": {"agree": 3, "disagree": 0}, "on_each_pair's_order": {"agree": 2, "disagree": 0, "too_close_to_tell": 1}, "mean_difference": -0.133, "mean_absolute_difference_as_percent_of_the_mean_size": 9.7, "mean_absolute_difference_in_changes_between_members_as_percent_of_their_mean_size": 13.2}, "DD-PBE0 against r²SCAN": {"on_each_member's_sign": {"agree": 3, "disagree": 0}, "on_each_pair's_order": {"agree": 2, "disagree": 0, "too_close_to_tell": 1}, "mean_difference": -0.497, "mean_absolute_difference_as_percent_of_the_mean_size": 36.3, "mean_absolute_difference_in_changes_between_members_as_percent_of_their_mean_size": 55.3}, "HISS against r²SCAN": {"on_each_member's_sign": {"agree": 3, "disagree": 0}, "on_each_pair's_order": {"agree": 2, "disagree": 0, "too_close_to_tell": 1}, "mean_difference": -0.543, "mean_absolute_difference_as_percent_of_the_mean_size": 39.7, "mean_absolute_difference_in_changes_between_members_as_percent_of_their_mean_size": 28.9}, "HSE06, relaxed against r²SCAN": {"on_each_member's_sign": {"agree": 3, "disagree": 0}, "on_each_pair's_order": {"agree": 2, "disagree": 0, "too_close_to_tell": 1}, "mean_difference": -0.167, "mean_absolute_difference_as_percent_of_the_mean_size": 12.2, "mean_absolute_difference_in_changes_between_members_as_percent_of_their_mean_size": 13.2}}}, {"quantity": "the mean over sites of the energy at charge −1 of the hydroxyl beside trapped electrons, over H⁻'s, in eV", "methods_and_checks": [{"for": ["In:Zn = 2:1, in cells of 168 atoms, cooled at 30 K/ps", "In:Ga = 2:1, in cells of 180 atoms, cooled at 10 K/ps"], "about": "Plane-wave PAW DFT, in periodic amorphous cells of about 72 metal atoms that a learned potential quenched and r²SCAN relaxed. r²SCAN found the structures, and the hybrids are single points there. DD-PBE0 has 1/ε∞ of exact exchange, and HISS is a double range-separated hybrid. \"HSE06, relaxed\" is no single point, but has each structure converged again in HSE06. At each charge DFT relaxed starting structures about the site, and for a full shell that stayed there a learned potential proposed more. The lowest form at the site was taken, which needn't be the lowest in the cell. Where hops were searched, it then settled, step by step, into any lower minimum that it reaches with its electrons kept, either over less than 0.2 eV or, if that minimum is no hop away, by a way no higher than its lowest hop. Values are for the settled form unless they say otherwise. H was searched throughout one sphere, of radius 3.5 Å about an O, so its forms lie at different places. At +1 it's a hydroxyl. At −1 it was searched as H⁻ on metal, and separately as a hydroxyl beside two electrons that metals trap within 4.2 Å of the H, and a level takes the lower of those in each method unless it says otherwise. That second search mostly began by drawing two metals together as the O between them made way. It had no learned potential, hops or settling, so how fast its form arises is unknown, and charge 0 wasn't started from it. A formation energy has the Fermi level at the conduction edge, counts O from ½O₂ and H from ½H₂ at rest, and has Kumagai and Oba's correction for a charge's images. A level (q/q′) is the Fermi level at which those charges tie. Levels are counted from the same method's conduction edge in the perfect cell, with its atoms at rest, so a negative one is in the gap and a positive one in the band. A site that has no such form, as one that traps nothing, has no value. Two sites of a cell that give the same values, as where they lead to one form, count once. The methods share their sites, so they can agree on a difference that is only the sites' scatter, and the margin is only about one standard error of a difference. From each method's conduction edge, 29 levels lay on average 0.57 eV higher in r²SCAN than in the RPA with G₀W₀'s edge, and 0.40 higher in HSE06 (19 and 14% of G₀W₀'s gap). DD-PBE0's and HISS's differed from the RPA's by 2 and 5% of it (root mean squares), though their gaps are 17% wider. In a larger sample r²SCAN's offset from the RPA was about 60% greater in Ga₂O₃ than in In-rich films, and HSE06's 35% (from seven and eight levels), so both probably understate a fall in levels with Ga. Shallow forms may ionise in a larger cell, and are commonest in films with little Ga. We found no measured thermodynamic level or formation energy of this defect in an amorphous film, so those and their trends with composition are unchecked. r²SCAN and HSE06 make H a shallow donor in crystalline ZnO, In₂O₃ and β-Ga₂O₃, as H or muonium is observed to be, while DD-PBE0 and HISS put its (+1/−1) level 0.3 eV under β-Ga₂O₃'s conduction edge. In dense amorphous InGaZnO₄ each method makes the lowest H⁺ stabler than the lowest H⁻ up to the conduction edge, in all eight cells, and in HSE06 no neutral atom was stable at any of 58 sites, as measured carriers and muons imply. A hydroxyl beside two trapped electrons, which was searched after that check, is stabler than the cell's lowest H⁺ at the edge in one of them in DD-PBE0 and HISS, and in none in r²SCAN or HSE06. With no bar set, H⁻'s filled level there (at the 50 or so sites where it stood out from the valence band) was on average 27% shallower in HSE06 than a measured state that grows with H but may be OH's, and 3 to 6% deeper in HISS and DD-PBE0. Five of hydrogen's harmonic wavenumbers in crystalline ZnO and In₂O₃ were 5.3% from measured ones in r²SCAN (root mean square, with the stretches' anharmonicity taken out), which just misses our bar of 5%. HSE06's gap of amorphous InGaZnO₄ is 21% under measured ones, and DD-PBE0's and HISS's are 8 to 9% over."}, {"for": ["In:Al = 2:1, in cells of 150 atoms, cooled at 30 K/ps"], "about": "Plane-wave PAW DFT, in periodic amorphous cells of 52 to 72 metal atoms that a learned potential quenched and r²SCAN relaxed. r²SCAN found the structures, and the hybrids are single points there. DD-PBE0 has 1/ε∞ of exact exchange, and HISS is a double range-separated hybrid. \"HSE06, relaxed\" is no single point, but has each structure converged again in HSE06. At each charge DFT relaxed starting structures about the site, and for a full shell that stayed there a learned potential proposed more. The lowest form at the site was taken, which needn't be the lowest in the cell. Where hops were searched, it then settled, step by step, into any lower minimum that it reaches with its electrons kept, either over less than 0.2 eV or, if that minimum is no hop away, by a way no higher than its lowest hop. Values are for the settled form unless they say otherwise. H was searched throughout one sphere, of radius 3.5 Å about an O, so its forms lie at different places. At +1 it's a hydroxyl. At −1 it was searched as H⁻ on metal, and separately as a hydroxyl beside two electrons that metals trap within 4.2 Å of the H, and a level takes the lower of those in each method unless it says otherwise. That second search mostly began by drawing two metals together as the O between them made way, or by making room for a lone pair on any Sn, Sb or Ge. It had no learned potential, hops or settling, so how fast its form arises is unknown, and charge 0 wasn't started from it. A formation energy has the Fermi level at the conduction edge, counts O from ½O₂ and H from ½H₂ at rest, and has Kumagai and Oba's correction for a charge's images. A level (q/q′) is the Fermi level at which those charges tie. Levels are counted from the same method's conduction edge in the perfect cell, with its atoms at rest, so a negative one is in the gap and a positive one in the band. A site that has no such form, as one that traps nothing, has no value. Two sites of a cell that give the same values, as where they lead to one form, count once. The methods share their sites, so they can agree on a difference that is only the sites' scatter, and the margin is only about one standard error of a difference. A random sample of defects was repeated, across some tens of amorphous oxides of In or Sn with various other cations. From each method's conduction edge, 136 levels lay on average 0.53 eV higher in r²SCAN than in the RPA with G₀W₀'s edge, and 0.38 higher in HSE06 (20 and 14% of G₀W₀'s gap). DD-PBE0's and HISS's differed from the RPA's by 2 and 4% of it (root mean squares), though their gaps are 19 and 23% wider. None of those was a one-electron level, or that of a hydroxyl's own search. Shallow forms may ionise in a larger cell. Nothing that this method gives for defects in this film has been checked against measurements. Against six measured amorphous oxides with Sn or Mg, HSE06's gaps were on average 31% too narrow, and HISS's and DD-PBE0's 12 and 15% off (root mean squares). What follows is of the same method in oxides of In, Ga and Zn alone. We found no measured thermodynamic level or formation energy of this defect in an amorphous film, so those and their trends with composition are unchecked. r²SCAN and HSE06 make H a shallow donor in crystalline ZnO, In₂O₃ and β-Ga₂O₃, as H or muonium is observed to be, while DD-PBE0 and HISS put its (+1/−1) level 0.3 eV under β-Ga₂O₃'s conduction edge. In dense amorphous InGaZnO₄ each method makes the lowest H⁺ stabler than the lowest H⁻ up to the conduction edge, in all eight cells, and in HSE06 no neutral atom was stable at any of 58 sites, as measured carriers and muons imply. A hydroxyl beside two trapped electrons, which was searched after that check, is stabler than the cell's lowest H⁺ at the edge in one of them in DD-PBE0 and HISS, and in none in r²SCAN or HSE06. With no bar set, H⁻'s filled level there (at the 50 or so sites where it stood out from the valence band) was on average 27% shallower in HSE06 than a measured state that grows with H but may be OH's, and 3 to 6% deeper in HISS and DD-PBE0. Five of hydrogen's harmonic wavenumbers in crystalline ZnO and In₂O₃ were 5.3% from measured ones in r²SCAN (root mean square, with the stretches' anharmonicity taken out), which just misses our bar of 5%. HSE06's gap of amorphous InGaZnO₄ is 21% under measured ones, and DD-PBE0's and HISS's are 8 to 9% over."}], "members": [{"member": "In:Zn = 2:1, in cells of 168 atoms, cooled at 30 K/ps", "note": "Over 27 of 32 sites, with a standard error of about 0.11. At 21 of those 27 sites it rests on a form that is shallow in r²SCAN, with a filled level over the conduction edge or within 0.3 eV of it, and half or more of such forms ionised in a larger cell.", "r²SCAN": -0.56, "HSE06": -0.61, "DD-PBE0": -0.6, "HISS": -0.43, "HSE06, relaxed": -0.63}, {"member": "In:Al = 2:1, in cells of 150 atoms, cooled at 30 K/ps", "note": "Over 12 of 12 sites, with a standard error of about 0.12. At 5 of those 12 sites it rests on a form that is shallow in r²SCAN, with a filled level over the conduction edge or within 0.3 eV of it, and half or more of such forms ionised in a larger cell of an In–Ga–Zn oxide.", "r²SCAN": -0.54, "HSE06": -0.59, "DD-PBE0": -0.54, "HISS": -0.38, "HSE06, relaxed": -0.61}, {"member": "In:Ga = 2:1, in cells of 180 atoms, cooled at 10 K/ps", "note": "Over 28 of 32 sites, with a standard error of about 0.10. At 16 of those 28 sites it rests on a form that is shallow in r²SCAN, with a filled level over the conduction edge or within 0.3 eV of it, and half or more of such forms ionised in a larger cell.", "r²SCAN": -0.28, "HSE06": -0.3, "DD-PBE0": -0.28, "HISS": -0.08, "HSE06, relaxed": -0.32}], "agreement": {"margin": 0.17, "all methods": {"on_each_member's_sign": {"agree": 2, "disagree": 0, "too_close_to_tell": 1}, "on_each_pair's_order": {"agree": 2, "disagree": 0, "too_close_to_tell": 1}}, "HSE06 against r²SCAN": {"on_each_member's_sign": {"agree": 3, "disagree": 0}, "on_each_pair's_order": {"agree": 2, "disagree": 0, "too_close_to_tell": 1}, "mean_difference": -0.04, "mean_absolute_difference_as_percent_of_the_mean_size": 8.7, "mean_absolute_difference_in_changes_between_members_as_percent_of_their_mean_size": 10.7}, "DD-PBE0 against r²SCAN": {"on_each_member's_sign": {"agree": 3, "disagree": 0}, "on_each_pair's_order": {"agree": 2, "disagree": 0, "too_close_to_tell": 1}, "mean_difference": -0.0133, "mean_absolute_difference_as_percent_of_the_mean_size": 2.9, "mean_absolute_difference_in_changes_between_members_as_percent_of_their_mean_size": 14.3}, "HISS against r²SCAN": {"on_each_member's_sign": {"agree": 2, "disagree": 0, "too_close_to_tell": 1}, "on_each_pair's_order": {"agree": 2, "disagree": 0, "too_close_to_tell": 1}, "mean_difference": 0.163, "mean_absolute_difference_as_percent_of_the_mean_size": 35.5, "mean_absolute_difference_in_changes_between_members_as_percent_of_their_mean_size": 25.0}, "HSE06, relaxed against r²SCAN": {"on_each_member's_sign": {"agree": 3, "disagree": 0}, "on_each_pair's_order": {"agree": 2, "disagree": 0, "too_close_to_tell": 1}, "mean_difference": -0.06, "mean_absolute_difference_as_percent_of_the_mean_size": 13.0, "mean_absolute_difference_in_changes_between_members_as_percent_of_their_mean_size": 10.7}}}, {"quantity": "the mean over sites of the barrier of the lowest hop found at charge +1 (the proton moves to another O), in eV", "methods_and_checks": [{"for": ["In:Zn = 2:1, in cells of 168 atoms, cooled at 30 K/ps", "In:Ga = 2:1, in cells of 180 atoms, cooled at 10 K/ps"], "about": "Plane-wave PAW DFT, in periodic amorphous cells of about 72 metal atoms that a learned potential quenched and r²SCAN relaxed. r²SCAN found the structures, and the hybrids are single points there. DD-PBE0 has 1/ε∞ of exact exchange, and HISS is a double range-separated hybrid. \"HSE06, relaxed\" is no single point, but has each structure converged again in HSE06. At each charge DFT relaxed starting structures about the site, and for a full shell that stayed there a learned potential proposed more. The lowest form at the site was taken, which needn't be the lowest in the cell. Where hops were searched, it then settled, step by step, into any lower minimum that it reaches with its electrons kept, either over less than 0.2 eV or, if that minimum is no hop away, by a way no higher than its lowest hop. Values are for the settled form unless they say otherwise. H was searched throughout one sphere, of radius 3.5 Å about an O, so its forms lie at different places. At +1 it's a hydroxyl. At −1 it was searched as H⁻ on metal, and separately as a hydroxyl beside two electrons that metals trap within 4.2 Å of the H, and a level takes the lower of those in each method unless it says otherwise. That second search mostly began by drawing two metals together as the O between them made way. It had no learned potential, hops or settling, so how fast its form arises is unknown, and charge 0 wasn't started from it. A hop moves an O or H by over 1.5 Å to another site, or changes what an H is bonded to. It keeps any trapped electrons at every minimum and saddle on its way, and in r²SCAN has a barrier back of at least 0.15 eV. Its barrier is r²SCAN's highest saddle over the start, with no zero-point energy or correction for images. Where it has several, those within 0.1 eV of that one were tested too, and some lower ones, as where its prefactor is large. Its rate adds the waiting time over any of them that lengthens the wait by a quarter or more in some method. An untested one may still be the slowest. A rate is along that one way, and counts no time in any minimum but the start. A hop's end may fall further. A single hop may be undone, so these aren't the activation energies of diffusion. A hop is a site's lowest of its sort in r²SCAN, even where the defect would sooner ionise. A site has no value where none of that sort was converged, and may have none where its search suggests a lower one, so those that have one needn't be typical. Nor has it one in a method in which the hop is shallow, with a filled level at its start or a counted saddle over the conduction edge or within 0.3 eV of it. Two sites of a cell that give the same values, as where they lead to one form, count once. The methods share their sites, so they can agree on a difference that is only the sites' scatter, and the margin is only about one standard error of a difference. Against the RPA at the same structures, 36 barriers of defects with H were on average 12% lower in r²SCAN, and 7 to 8% in HSE06 and DD-PBE0, while HISS's scattered by 12%. For 24 of bare vacancies, the root mean square difference was 5% in HSE06 and DD-PBE0, 10% in r²SCAN and 14% in HISS. Converged again in cells eight times as large, in r²SCAN at the lower cutoff, 61 barriers moved by 0.10 eV (root mean square; 12% of their mean), and most where the defect rearranges the film widely. Nine more had saddles whose filled level lay over r²SCAN's conduction edge or within 0.3 eV of it, and at least four of those ionised. Even with their electrons kept at the defect, the nine fell by 25% on average (17% in HSE06 at those structures), and two by over 75%. We found no measurement of single hops in a film, or of H⁻'s, so only H⁺'s long-range diffusion was tested. For H⁺ in crystalline In₂O₃, HSE06's diffusivity at 450 °C was 6 times the measured one, within our bar of 30 times, but its activation energy was 44% (0.21 eV) too high, which misses our bar of 25%. In amorphous InGaZnO₄, HSE06's diffusivity (a geometric mean of eight cells) was off from four measured ones by a factor of 12 (from the logarithms' root mean square), within the bar of 30, being about 12 times too low at 100 °C and 19 times too high at 400. Its activation energy was 54% (0.44 eV) over the slope through those four, which misses the bar of 25%, and the other methods' were 46 to 68% over. The search was widened after the first comparison, in which HSE06 had a factor of 14 and 61%. The four are from one study, by way of a later paper's figure, of films rich in H whose ratio we took to be 1:1:1, and don't lie on one line: deuterium's slope up to 200 °C is 0.89 eV, and H's from 300 °C is 1.29. In crystalline ZnO, where we set no bar as measured slopes disagree, HSE06's diffusivity at 300 °C was about 85 times two measured ones, which traps may lower. Models of films' anneals and transistors' drift that were built on like calculations have missed their tests against measurements."}, {"for": ["In:Al = 2:1, in cells of 150 atoms, cooled at 30 K/ps"], "about": "Plane-wave PAW DFT, in periodic amorphous cells of 52 to 72 metal atoms that a learned potential quenched and r²SCAN relaxed. r²SCAN found the structures, and the hybrids are single points there. DD-PBE0 has 1/ε∞ of exact exchange, and HISS is a double range-separated hybrid. \"HSE06, relaxed\" is no single point, but has each structure converged again in HSE06. At each charge DFT relaxed starting structures about the site, and for a full shell that stayed there a learned potential proposed more. The lowest form at the site was taken, which needn't be the lowest in the cell. Where hops were searched, it then settled, step by step, into any lower minimum that it reaches with its electrons kept, either over less than 0.2 eV or, if that minimum is no hop away, by a way no higher than its lowest hop. Values are for the settled form unless they say otherwise. H was searched throughout one sphere, of radius 3.5 Å about an O, so its forms lie at different places. At +1 it's a hydroxyl. At −1 it was searched as H⁻ on metal, and separately as a hydroxyl beside two electrons that metals trap within 4.2 Å of the H, and a level takes the lower of those in each method unless it says otherwise. That second search mostly began by drawing two metals together as the O between them made way, or by making room for a lone pair on any Sn, Sb or Ge. It had no learned potential, hops or settling, so how fast its form arises is unknown, and charge 0 wasn't started from it. A hop moves an O or H by over 1.5 Å to another site, or changes what an H is bonded to. It keeps any trapped electrons at every minimum and saddle on its way, and in r²SCAN has a barrier back of at least 0.15 eV. Its barrier is r²SCAN's highest saddle over the start, with no zero-point energy or correction for images. Where it has several, those within 0.1 eV of that one were tested too, and some lower ones, as where its prefactor is large. Its rate adds the waiting time over any of them that lengthens the wait by a quarter or more in some method. An untested one may still be the slowest. A rate is along that one way, and counts no time in any minimum but the start. A hop's end may fall further. A single hop may be undone, so these aren't the activation energies of diffusion. A hop is a site's lowest of its sort in r²SCAN, even where the defect would sooner ionise. A site has no value where none of that sort was converged, and may have none where its search suggests a lower one, so those that have one needn't be typical. Nor has it one in a method in which the hop is shallow, with a filled level at its start or a counted saddle over the conduction edge or within 0.3 eV of it. Two sites of a cell that give the same values, as where they lead to one form, count once. The methods share their sites, so they can agree on a difference that is only the sites' scatter, and the margin is only about one standard error of a difference. A random sample of defects was repeated, across some tens of amorphous oxides of In or Sn with various other cations. Against the RPA at the same structures, 227 barriers differed by 14% of their mean in r²SCAN, 8% in HSE06, 7% in DD-PBE0 and 18% in HISS (root mean squares). On average r²SCAN's were 7% lower, and HISS's 7% higher. The following tests are of the same methods in amorphous In–Ga–Zn oxides, and not in this film. Converged again in cells eight times as large, in r²SCAN at the lower cutoff, 61 barriers moved by 0.10 eV (root mean square; 12% of their mean), and most where the defect rearranges the film widely. Nine more had saddles whose filled level lay over r²SCAN's conduction edge or within 0.3 eV of it, and at least four of those ionised. Even with their electrons kept at the defect, the nine fell by 25% on average (17% in HSE06 at those structures), and two by over 75%. Nothing that this method gives for defects in this film has been checked against measurements. Against six measured amorphous oxides with Sn or Mg, HSE06's gaps were on average 31% too narrow, and HISS's and DD-PBE0's 12 and 15% off (root mean squares). What follows is of the same method in oxides of In, Ga and Zn alone. We found no measurement of single hops in a film, or of H⁻'s, so only H⁺'s long-range diffusion was tested. For H⁺ in crystalline In₂O₃, HSE06's diffusivity at 450 °C was 6 times the measured one, within our bar of 30 times, but its activation energy was 44% (0.21 eV) too high, which misses our bar of 25%. In amorphous InGaZnO₄, HSE06's diffusivity (a geometric mean of eight cells) was off from four measured ones by a factor of 12 (from the logarithms' root mean square), within the bar of 30, being about 12 times too low at 100 °C and 19 times too high at 400. Its activation energy was 54% (0.44 eV) over the slope through those four, which misses the bar of 25%, and the other methods' were 46 to 68% over. The search was widened after the first comparison, in which HSE06 had a factor of 14 and 61%. The four are from one study, by way of a later paper's figure, of films rich in H whose ratio we took to be 1:1:1, and don't lie on one line: deuterium's slope up to 200 °C is 0.89 eV, and H's from 300 °C is 1.29. In crystalline ZnO, where we set no bar as measured slopes disagree, HSE06's diffusivity at 300 °C was about 85 times two measured ones, which traps may lower. Models of films' anneals and transistors' drift that were built on like calculations have missed their tests against measurements."}], "members": [{"member": "In:Zn = 2:1, in cells of 168 atoms, cooled at 30 K/ps", "note": "Over 22 of 32 sites, with a standard error of about 0.07.", "r²SCAN": 0.71, "HSE06": 0.73, "DD-PBE0": 0.73, "HISS": 0.81, "HSE06, relaxed": 0.73}, {"member": "In:Al = 2:1, in cells of 150 atoms, cooled at 30 K/ps", "note": "Over 12 of 12 sites, with a standard error of about 0.06.", "r²SCAN": 0.7, "HSE06": 0.69, "DD-PBE0": 0.7, "HISS": 0.72, "HSE06, relaxed": 0.68}, {"member": "In:Ga = 2:1, in cells of 180 atoms, cooled at 10 K/ps", "note": "Over 31 of 32 sites, with a standard error of about 0.05.", "r²SCAN": 0.69, "HSE06": 0.74, "DD-PBE0": 0.75, "HISS": 0.83, "HSE06, relaxed": 0.74}], "agreement": {"margin": 0.09, "all methods": {"on_each_member's_sign": {"agree": 3, "disagree": 0}, "on_each_pair's_order": {"agree": 0, "disagree": 0, "too_close_to_tell": 3}}, "HSE06 against r²SCAN": {"on_each_member's_sign": {"agree": 3, "disagree": 0}, "on_each_pair's_order": {"agree": 0, "disagree": 0, "too_close_to_tell": 3}, "mean_difference": 0.02, "mean_absolute_difference_as_percent_of_the_mean_size": 3.8, "mean_absolute_difference_in_changes_between_members_as_percent_of_their_mean_size": null}, "DD-PBE0 against r²SCAN": {"on_each_member's_sign": {"agree": 3, "disagree": 0}, "on_each_pair's_order": {"agree": 0, "disagree": 0, "too_close_to_tell": 3}, "mean_difference": 0.0267, "mean_absolute_difference_as_percent_of_the_mean_size": 3.8, "mean_absolute_difference_in_changes_between_members_as_percent_of_their_mean_size": null}, "HISS against r²SCAN": {"on_each_member's_sign": {"agree": 3, "disagree": 0}, "on_each_pair's_order": {"agree": 0, "disagree": 0, "too_close_to_tell": 3}, "mean_difference": 0.0867, "mean_absolute_difference_as_percent_of_the_mean_size": 12.4, "mean_absolute_difference_in_changes_between_members_as_percent_of_their_mean_size": null}, "HSE06, relaxed against r²SCAN": {"on_each_member's_sign": {"agree": 3, "disagree": 0}, "on_each_pair's_order": {"agree": 0, "disagree": 0, "too_close_to_tell": 3}, "mean_difference": 0.0167, "mean_absolute_difference_as_percent_of_the_mean_size": 4.3, "mean_absolute_difference_in_changes_between_members_as_percent_of_their_mean_size": null}}}, {"quantity": "the mean over sites of log10 of the rate per second of the lowest hop found at charge +1 (the proton moves to another O), at 400 °C", "methods_and_checks": [{"for": ["In:Zn = 2:1, in cells of 168 atoms, cooled at 30 K/ps", "In:Ga = 2:1, in cells of 180 atoms, cooled at 10 K/ps"], "about": "Plane-wave PAW DFT, in periodic amorphous cells of about 72 metal atoms that a learned potential quenched and r²SCAN relaxed. r²SCAN found the structures, and the hybrids are single points there. DD-PBE0 has 1/ε∞ of exact exchange, and HISS is a double range-separated hybrid. \"HSE06, relaxed\" is no single point, but has each structure converged again in HSE06. At each charge DFT relaxed starting structures about the site, and for a full shell that stayed there a learned potential proposed more. The lowest form at the site was taken, which needn't be the lowest in the cell. Where hops were searched, it then settled, step by step, into any lower minimum that it reaches with its electrons kept, either over less than 0.2 eV or, if that minimum is no hop away, by a way no higher than its lowest hop. Values are for the settled form unless they say otherwise. H was searched throughout one sphere, of radius 3.5 Å about an O, so its forms lie at different places. At +1 it's a hydroxyl. At −1 it was searched as H⁻ on metal, and separately as a hydroxyl beside two electrons that metals trap within 4.2 Å of the H, and a level takes the lower of those in each method unless it says otherwise. That second search mostly began by drawing two metals together as the O between them made way. It had no learned potential, hops or settling, so how fast its form arises is unknown, and charge 0 wasn't started from it. A hop moves an O or H by over 1.5 Å to another site, or changes what an H is bonded to. It keeps any trapped electrons at every minimum and saddle on its way, and in r²SCAN has a barrier back of at least 0.15 eV. Its barrier is r²SCAN's highest saddle over the start, with no zero-point energy or correction for images. Where it has several, those within 0.1 eV of that one were tested too, and some lower ones, as where its prefactor is large. Its rate adds the waiting time over any of them that lengthens the wait by a quarter or more in some method. An untested one may still be the slowest. A rate is along that one way, and counts no time in any minimum but the start. A hop's end may fall further. A single hop may be undone, so these aren't the activation energies of diffusion. A hop is a site's lowest of its sort in r²SCAN, even where the defect would sooner ionise. A site has no value where none of that sort was converged, and may have none where its search suggests a lower one, so those that have one needn't be typical. Nor has it one in a method in which the hop is shallow, with a filled level at its start or a counted saddle over the conduction edge or within 0.3 eV of it. Rates are from harmonic transition-state theory with quantum modes and no thermal expansion, times Skodje and Truhlar's tunnelling factor for a parabolic barrier. A prefactor is one saddle's rate divided by exp(−barrier/kT), so it includes the zero-point energy, which the barrier leaves out. Every method's rate has r²SCAN's prefactor, in which any other mode within 15 cm⁻¹ of zero counts as 15. Two sites of a cell that give the same values, as where they lead to one form, count once. The methods share their sites, so they can agree on a difference that is only the sites' scatter, and the margin is only about one standard error of a difference. Against the RPA at the same structures, 36 barriers of defects with H were on average 12% lower in r²SCAN, and 7 to 8% in HSE06 and DD-PBE0, while HISS's scattered by 12%. For 24 of bare vacancies, the root mean square difference was 5% in HSE06 and DD-PBE0, 10% in r²SCAN and 14% in HISS. Converged again in cells eight times as large, in r²SCAN at the lower cutoff, 61 barriers moved by 0.10 eV (root mean square; 12% of their mean), and most where the defect rearranges the film widely. Nine more had saddles whose filled level lay over r²SCAN's conduction edge or within 0.3 eV of it, and at least four of those ionised. Even with their electrons kept at the defect, the nine fell by 25% on average (17% in HSE06 at those structures), and two by over 75%. We found no measurement of single hops in a film, or of H⁻'s, so only H⁺'s long-range diffusion was tested. For H⁺ in crystalline In₂O₃, HSE06's diffusivity at 450 °C was 6 times the measured one, within our bar of 30 times, but its activation energy was 44% (0.21 eV) too high, which misses our bar of 25%. In amorphous InGaZnO₄, HSE06's diffusivity (a geometric mean of eight cells) was off from four measured ones by a factor of 12 (from the logarithms' root mean square), within the bar of 30, being about 12 times too low at 100 °C and 19 times too high at 400. Its activation energy was 54% (0.44 eV) over the slope through those four, which misses the bar of 25%, and the other methods' were 46 to 68% over. The search was widened after the first comparison, in which HSE06 had a factor of 14 and 61%. The four are from one study, by way of a later paper's figure, of films rich in H whose ratio we took to be 1:1:1, and don't lie on one line: deuterium's slope up to 200 °C is 0.89 eV, and H's from 300 °C is 1.29. In crystalline ZnO, where we set no bar as measured slopes disagree, HSE06's diffusivity at 300 °C was about 85 times two measured ones, which traps may lower. Models of films' anneals and transistors' drift that were built on like calculations have missed their tests against measurements."}, {"for": ["In:Al = 2:1, in cells of 150 atoms, cooled at 30 K/ps"], "about": "Plane-wave PAW DFT, in periodic amorphous cells of 52 to 72 metal atoms that a learned potential quenched and r²SCAN relaxed. r²SCAN found the structures, and the hybrids are single points there. DD-PBE0 has 1/ε∞ of exact exchange, and HISS is a double range-separated hybrid. \"HSE06, relaxed\" is no single point, but has each structure converged again in HSE06. At each charge DFT relaxed starting structures about the site, and for a full shell that stayed there a learned potential proposed more. The lowest form at the site was taken, which needn't be the lowest in the cell. Where hops were searched, it then settled, step by step, into any lower minimum that it reaches with its electrons kept, either over less than 0.2 eV or, if that minimum is no hop away, by a way no higher than its lowest hop. Values are for the settled form unless they say otherwise. H was searched throughout one sphere, of radius 3.5 Å about an O, so its forms lie at different places. At +1 it's a hydroxyl. At −1 it was searched as H⁻ on metal, and separately as a hydroxyl beside two electrons that metals trap within 4.2 Å of the H, and a level takes the lower of those in each method unless it says otherwise. That second search mostly began by drawing two metals together as the O between them made way, or by making room for a lone pair on any Sn, Sb or Ge. It had no learned potential, hops or settling, so how fast its form arises is unknown, and charge 0 wasn't started from it. A hop moves an O or H by over 1.5 Å to another site, or changes what an H is bonded to. It keeps any trapped electrons at every minimum and saddle on its way, and in r²SCAN has a barrier back of at least 0.15 eV. Its barrier is r²SCAN's highest saddle over the start, with no zero-point energy or correction for images. Where it has several, those within 0.1 eV of that one were tested too, and some lower ones, as where its prefactor is large. Its rate adds the waiting time over any of them that lengthens the wait by a quarter or more in some method. An untested one may still be the slowest. A rate is along that one way, and counts no time in any minimum but the start. A hop's end may fall further. A single hop may be undone, so these aren't the activation energies of diffusion. A hop is a site's lowest of its sort in r²SCAN, even where the defect would sooner ionise. A site has no value where none of that sort was converged, and may have none where its search suggests a lower one, so those that have one needn't be typical. Nor has it one in a method in which the hop is shallow, with a filled level at its start or a counted saddle over the conduction edge or within 0.3 eV of it. Rates are from harmonic transition-state theory with quantum modes and no thermal expansion, times Skodje and Truhlar's tunnelling factor for a parabolic barrier. A prefactor is one saddle's rate divided by exp(−barrier/kT), so it includes the zero-point energy, which the barrier leaves out. Every method's rate has r²SCAN's prefactor, in which any other mode within 15 cm⁻¹ of zero counts as 15. Two sites of a cell that give the same values, as where they lead to one form, count once. The methods share their sites, so they can agree on a difference that is only the sites' scatter, and the margin is only about one standard error of a difference. A random sample of defects was repeated, across some tens of amorphous oxides of In or Sn with various other cations. Against the RPA at the same structures, 227 barriers differed by 14% of their mean in r²SCAN, 8% in HSE06, 7% in DD-PBE0 and 18% in HISS (root mean squares). On average r²SCAN's were 7% lower, and HISS's 7% higher. The following tests are of the same methods in amorphous In–Ga–Zn oxides, and not in this film. Converged again in cells eight times as large, in r²SCAN at the lower cutoff, 61 barriers moved by 0.10 eV (root mean square; 12% of their mean), and most where the defect rearranges the film widely. Nine more had saddles whose filled level lay over r²SCAN's conduction edge or within 0.3 eV of it, and at least four of those ionised. Even with their electrons kept at the defect, the nine fell by 25% on average (17% in HSE06 at those structures), and two by over 75%. Nothing that this method gives for defects in this film has been checked against measurements. Against six measured amorphous oxides with Sn or Mg, HSE06's gaps were on average 31% too narrow, and HISS's and DD-PBE0's 12 and 15% off (root mean squares). What follows is of the same method in oxides of In, Ga and Zn alone. We found no measurement of single hops in a film, or of H⁻'s, so only H⁺'s long-range diffusion was tested. For H⁺ in crystalline In₂O₃, HSE06's diffusivity at 450 °C was 6 times the measured one, within our bar of 30 times, but its activation energy was 44% (0.21 eV) too high, which misses our bar of 25%. In amorphous InGaZnO₄, HSE06's diffusivity (a geometric mean of eight cells) was off from four measured ones by a factor of 12 (from the logarithms' root mean square), within the bar of 30, being about 12 times too low at 100 °C and 19 times too high at 400. Its activation energy was 54% (0.44 eV) over the slope through those four, which misses the bar of 25%, and the other methods' were 46 to 68% over. The search was widened after the first comparison, in which HSE06 had a factor of 14 and 61%. The four are from one study, by way of a later paper's figure, of films rich in H whose ratio we took to be 1:1:1, and don't lie on one line: deuterium's slope up to 200 °C is 0.89 eV, and H's from 300 °C is 1.29. In crystalline ZnO, where we set no bar as measured slopes disagree, HSE06's diffusivity at 300 °C was about 85 times two measured ones, which traps may lower. Models of films' anneals and transistors' drift that were built on like calculations have missed their tests against measurements."}], "members": [{"member": "In:Zn = 2:1, in cells of 168 atoms, cooled at 30 K/ps", "note": "Over 22 of 32 sites, with a standard error of about 0.49. At 1 of the 32 sites the hop is too fast for the theory in some method, and the mean takes its formula's rate all the same, up to kT/h.", "r²SCAN": 8.6, "HSE06": 8.4, "DD-PBE0": 8.4, "HISS": 7.8, "HSE06, relaxed": 8.5}, {"member": "In:Al = 2:1, in cells of 150 atoms, cooled at 30 K/ps", "note": "Over 12 of 12 sites, with a standard error of about 0.49.", "r²SCAN": 7.9, "HSE06": 7.9, "DD-PBE0": 7.9, "HISS": 7.6, "HSE06, relaxed": 8.0}, {"member": "In:Ga = 2:1, in cells of 180 atoms, cooled at 10 K/ps", "note": "Over 30 of 32 sites, with a standard error of about 0.36.", "r²SCAN": 8.4, "HSE06": 8.1, "DD-PBE0": 8.0, "HISS": 7.4, "HSE06, relaxed": 8.1}], "agreement": {"margin": 0.69, "all methods": {"on_each_member's_sign": {"agree": 3, "disagree": 0}, "on_each_pair's_order": {"agree": 0, "disagree": 0, "too_close_to_tell": 3}}, "HSE06 against r²SCAN": {"on_each_member's_sign": {"agree": 3, "disagree": 0}, "on_each_pair's_order": {"agree": 0, "disagree": 0, "too_close_to_tell": 3}, "mean_difference": -0.167, "mean_absolute_difference_as_percent_of_the_mean_size": 2.0, "mean_absolute_difference_in_changes_between_members_as_percent_of_their_mean_size": null}, "DD-PBE0 against r²SCAN": {"on_each_member's_sign": {"agree": 3, "disagree": 0}, "on_each_pair's_order": {"agree": 0, "disagree": 0, "too_close_to_tell": 3}, "mean_difference": -0.2, "mean_absolute_difference_as_percent_of_the_mean_size": 2.4, "mean_absolute_difference_in_changes_between_members_as_percent_of_their_mean_size": null}, "HISS against r²SCAN": {"on_each_member's_sign": {"agree": 3, "disagree": 0}, "on_each_pair's_order": {"agree": 0, "disagree": 0, "too_close_to_tell": 3}, "mean_difference": -0.7, "mean_absolute_difference_as_percent_of_the_mean_size": 8.4, "mean_absolute_difference_in_changes_between_members_as_percent_of_their_mean_size": null}, "HSE06, relaxed against r²SCAN": {"on_each_member's_sign": {"agree": 3, "disagree": 0}, "on_each_pair's_order": {"agree": 0, "disagree": 0, "too_close_to_tell": 3}, "mean_difference": -0.1, "mean_absolute_difference_as_percent_of_the_mean_size": 2.0, "mean_absolute_difference_in_changes_between_members_as_percent_of_their_mean_size": null}}}, {"quantity": "the mean over sites of the barrier of the lowest hop found at charge −1 (H moves among the metals), in eV", "methods_and_checks": [{"for": ["In:Zn = 2:1, in cells of 168 atoms, cooled at 30 K/ps", "In:Ga = 2:1, in cells of 180 atoms, cooled at 10 K/ps"], "about": "Plane-wave PAW DFT, in periodic amorphous cells of about 72 metal atoms that a learned potential quenched and r²SCAN relaxed. r²SCAN found the structures, and the hybrids are single points there. DD-PBE0 has 1/ε∞ of exact exchange, and HISS is a double range-separated hybrid. \"HSE06, relaxed\" is no single point, but has each structure converged again in HSE06. At each charge DFT relaxed starting structures about the site, and for a full shell that stayed there a learned potential proposed more. The lowest form at the site was taken, which needn't be the lowest in the cell. Where hops were searched, it then settled, step by step, into any lower minimum that it reaches with its electrons kept, either over less than 0.2 eV or, if that minimum is no hop away, by a way no higher than its lowest hop. Values are for the settled form unless they say otherwise. H was searched throughout one sphere, of radius 3.5 Å about an O, so its forms lie at different places. At +1 it's a hydroxyl. At −1 it was searched as H⁻ on metal, and separately as a hydroxyl beside two electrons that metals trap within 4.2 Å of the H, and a level takes the lower of those in each method unless it says otherwise. That second search mostly began by drawing two metals together as the O between them made way. It had no learned potential, hops or settling, so how fast its form arises is unknown, and charge 0 wasn't started from it. A hop moves an O or H by over 1.5 Å to another site, or changes what an H is bonded to. It keeps any trapped electrons at every minimum and saddle on its way, and in r²SCAN has a barrier back of at least 0.15 eV. Its barrier is r²SCAN's highest saddle over the start, with no zero-point energy or correction for images. Where it has several, those within 0.1 eV of that one were tested too, and some lower ones, as where its prefactor is large. Its rate adds the waiting time over any of them that lengthens the wait by a quarter or more in some method. An untested one may still be the slowest. A rate is along that one way, and counts no time in any minimum but the start. A hop's end may fall further. A single hop may be undone, so these aren't the activation energies of diffusion. A hop is a site's lowest of its sort in r²SCAN, even where the defect would sooner ionise. A site has no value where none of that sort was converged, and may have none where its search suggests a lower one, so those that have one needn't be typical. Nor has it one in a method in which the hop is shallow, with a filled level at its start or a counted saddle over the conduction edge or within 0.3 eV of it. Two sites of a cell that give the same values, as where they lead to one form, count once. The methods share their sites, so they can agree on a difference that is only the sites' scatter, and the margin is only about one standard error of a difference. Against the RPA at the same structures, 36 barriers of defects with H were on average 12% lower in r²SCAN, and 7 to 8% in HSE06 and DD-PBE0, while HISS's scattered by 12%. For 24 of bare vacancies, the root mean square difference was 5% in HSE06 and DD-PBE0, 10% in r²SCAN and 14% in HISS. Converged again in cells eight times as large, in r²SCAN at the lower cutoff, 61 barriers moved by 0.10 eV (root mean square; 12% of their mean), and most where the defect rearranges the film widely. Nine more had saddles whose filled level lay over r²SCAN's conduction edge or within 0.3 eV of it, and at least four of those ionised. Even with their electrons kept at the defect, the nine fell by 25% on average (17% in HSE06 at those structures), and two by over 75%. We found no measurement of single hops in a film, or of H⁻'s, so only H⁺'s long-range diffusion was tested. For H⁺ in crystalline In₂O₃, HSE06's diffusivity at 450 °C was 6 times the measured one, within our bar of 30 times, but its activation energy was 44% (0.21 eV) too high, which misses our bar of 25%. In amorphous InGaZnO₄, HSE06's diffusivity (a geometric mean of eight cells) was off from four measured ones by a factor of 12 (from the logarithms' root mean square), within the bar of 30, being about 12 times too low at 100 °C and 19 times too high at 400. Its activation energy was 54% (0.44 eV) over the slope through those four, which misses the bar of 25%, and the other methods' were 46 to 68% over. The search was widened after the first comparison, in which HSE06 had a factor of 14 and 61%. The four are from one study, by way of a later paper's figure, of films rich in H whose ratio we took to be 1:1:1, and don't lie on one line: deuterium's slope up to 200 °C is 0.89 eV, and H's from 300 °C is 1.29. In crystalline ZnO, where we set no bar as measured slopes disagree, HSE06's diffusivity at 300 °C was about 85 times two measured ones, which traps may lower. Models of films' anneals and transistors' drift that were built on like calculations have missed their tests against measurements."}, {"for": ["In:Al = 2:1, in cells of 150 atoms, cooled at 30 K/ps"], "about": "Plane-wave PAW DFT, in periodic amorphous cells of 52 to 72 metal atoms that a learned potential quenched and r²SCAN relaxed. r²SCAN found the structures, and the hybrids are single points there. DD-PBE0 has 1/ε∞ of exact exchange, and HISS is a double range-separated hybrid. \"HSE06, relaxed\" is no single point, but has each structure converged again in HSE06. At each charge DFT relaxed starting structures about the site, and for a full shell that stayed there a learned potential proposed more. The lowest form at the site was taken, which needn't be the lowest in the cell. Where hops were searched, it then settled, step by step, into any lower minimum that it reaches with its electrons kept, either over less than 0.2 eV or, if that minimum is no hop away, by a way no higher than its lowest hop. Values are for the settled form unless they say otherwise. H was searched throughout one sphere, of radius 3.5 Å about an O, so its forms lie at different places. At +1 it's a hydroxyl. At −1 it was searched as H⁻ on metal, and separately as a hydroxyl beside two electrons that metals trap within 4.2 Å of the H, and a level takes the lower of those in each method unless it says otherwise. That second search mostly began by drawing two metals together as the O between them made way, or by making room for a lone pair on any Sn, Sb or Ge. It had no learned potential, hops or settling, so how fast its form arises is unknown, and charge 0 wasn't started from it. A hop moves an O or H by over 1.5 Å to another site, or changes what an H is bonded to. It keeps any trapped electrons at every minimum and saddle on its way, and in r²SCAN has a barrier back of at least 0.15 eV. Its barrier is r²SCAN's highest saddle over the start, with no zero-point energy or correction for images. Where it has several, those within 0.1 eV of that one were tested too, and some lower ones, as where its prefactor is large. Its rate adds the waiting time over any of them that lengthens the wait by a quarter or more in some method. An untested one may still be the slowest. A rate is along that one way, and counts no time in any minimum but the start. A hop's end may fall further. A single hop may be undone, so these aren't the activation energies of diffusion. A hop is a site's lowest of its sort in r²SCAN, even where the defect would sooner ionise. A site has no value where none of that sort was converged, and may have none where its search suggests a lower one, so those that have one needn't be typical. Nor has it one in a method in which the hop is shallow, with a filled level at its start or a counted saddle over the conduction edge or within 0.3 eV of it. Two sites of a cell that give the same values, as where they lead to one form, count once. The methods share their sites, so they can agree on a difference that is only the sites' scatter, and the margin is only about one standard error of a difference. A random sample of defects was repeated, across some tens of amorphous oxides of In or Sn with various other cations. Against the RPA at the same structures, 227 barriers differed by 14% of their mean in r²SCAN, 8% in HSE06, 7% in DD-PBE0 and 18% in HISS (root mean squares). On average r²SCAN's were 7% lower, and HISS's 7% higher. The following tests are of the same methods in amorphous In–Ga–Zn oxides, and not in this film. Converged again in cells eight times as large, in r²SCAN at the lower cutoff, 61 barriers moved by 0.10 eV (root mean square; 12% of their mean), and most where the defect rearranges the film widely. Nine more had saddles whose filled level lay over r²SCAN's conduction edge or within 0.3 eV of it, and at least four of those ionised. Even with their electrons kept at the defect, the nine fell by 25% on average (17% in HSE06 at those structures), and two by over 75%. Nothing that this method gives for defects in this film has been checked against measurements. Against six measured amorphous oxides with Sn or Mg, HSE06's gaps were on average 31% too narrow, and HISS's and DD-PBE0's 12 and 15% off (root mean squares). What follows is of the same method in oxides of In, Ga and Zn alone. We found no measurement of single hops in a film, or of H⁻'s, so only H⁺'s long-range diffusion was tested. For H⁺ in crystalline In₂O₃, HSE06's diffusivity at 450 °C was 6 times the measured one, within our bar of 30 times, but its activation energy was 44% (0.21 eV) too high, which misses our bar of 25%. In amorphous InGaZnO₄, HSE06's diffusivity (a geometric mean of eight cells) was off from four measured ones by a factor of 12 (from the logarithms' root mean square), within the bar of 30, being about 12 times too low at 100 °C and 19 times too high at 400. Its activation energy was 54% (0.44 eV) over the slope through those four, which misses the bar of 25%, and the other methods' were 46 to 68% over. The search was widened after the first comparison, in which HSE06 had a factor of 14 and 61%. The four are from one study, by way of a later paper's figure, of films rich in H whose ratio we took to be 1:1:1, and don't lie on one line: deuterium's slope up to 200 °C is 0.89 eV, and H's from 300 °C is 1.29. In crystalline ZnO, where we set no bar as measured slopes disagree, HSE06's diffusivity at 300 °C was about 85 times two measured ones, which traps may lower. Models of films' anneals and transistors' drift that were built on like calculations have missed their tests against measurements."}], "members": [{"member": "In:Zn = 2:1, in cells of 168 atoms, cooled at 30 K/ps", "note": "Over 26 of 32 sites, with a standard error of about 0.09. In r²SCAN the defect would probably ionise first at 12 of them, and the hop is shallow at 11 of them, where a larger cell would probably lower its barrier.", "HSE06": 0.94, "DD-PBE0": 0.94, "HISS": 1.02, "HSE06, relaxed": 0.93}, {"member": "In:Al = 2:1, in cells of 150 atoms, cooled at 30 K/ps", "note": "Over 10 of 12 sites, with a standard error of about 0.11. In r²SCAN the defect would probably ionise first at 5 of them.", "r²SCAN": 0.8, "HSE06": 0.83, "DD-PBE0": 0.85, "HISS": 0.92, "HSE06, relaxed": 0.83}, {"member": "In:Ga = 2:1, in cells of 180 atoms, cooled at 10 K/ps", "note": "Over 26 of 32 sites, with a standard error of about 0.07. In r²SCAN the defect would probably ionise first at 5 of them.", "r²SCAN": 0.8, "HSE06": 0.79, "DD-PBE0": 0.8, "HISS": 0.85, "HSE06, relaxed": 0.79}], "agreement": {"margin": 0.16, "all methods": {"on_each_member's_sign": {"agree": 3, "disagree": 0}, "on_each_pair's_order": {"agree": 0, "disagree": 0, "too_close_to_tell": 3}}, "DD-PBE0 against HSE06": {"on_each_member's_sign": {"agree": 3, "disagree": 0}, "on_each_pair's_order": {"agree": 0, "disagree": 0, "too_close_to_tell": 3}, "mean_difference": 0.01, "mean_absolute_difference_as_percent_of_the_mean_size": 1.2, "mean_absolute_difference_in_changes_between_members_as_percent_of_their_mean_size": null}, "HISS against HSE06": {"on_each_member's_sign": {"agree": 3, "disagree": 0}, "on_each_pair's_order": {"agree": 0, "disagree": 0, "too_close_to_tell": 3}, "mean_difference": 0.0767, "mean_absolute_difference_as_percent_of_the_mean_size": 9.0, "mean_absolute_difference_in_changes_between_members_as_percent_of_their_mean_size": null}, "HSE06, relaxed against HSE06": {"on_each_member's_sign": {"agree": 3, "disagree": 0}, "on_each_pair's_order": {"agree": 0, "disagree": 0, "too_close_to_tell": 3}, "mean_difference": -0.00333, "mean_absolute_difference_as_percent_of_the_mean_size": 0.4, "mean_absolute_difference_in_changes_between_members_as_percent_of_their_mean_size": null}, "r²SCAN against HSE06": {"on_each_member's_sign": {"agree": 2, "disagree": 0}, "on_each_pair's_order": {"agree": 0, "disagree": 0, "too_close_to_tell": 1}, "mean_difference": -0.01, "mean_absolute_difference_as_percent_of_the_mean_size": 2.5, "mean_absolute_difference_in_changes_between_members_as_percent_of_their_mean_size": null}}}, {"quantity": "the mean over sites of log10 of the rate per second of the lowest hop found at charge −1 (H moves among the metals), at 400 °C", "methods_and_checks": [{"for": ["In:Zn = 2:1, in cells of 168 atoms, cooled at 30 K/ps", "In:Ga = 2:1, in cells of 180 atoms, cooled at 10 K/ps"], "about": "Plane-wave PAW DFT, in periodic amorphous cells of about 72 metal atoms that a learned potential quenched and r²SCAN relaxed. r²SCAN found the structures, and the hybrids are single points there. DD-PBE0 has 1/ε∞ of exact exchange, and HISS is a double range-separated hybrid. \"HSE06, relaxed\" is no single point, but has each structure converged again in HSE06. At each charge DFT relaxed starting structures about the site, and for a full shell that stayed there a learned potential proposed more. The lowest form at the site was taken, which needn't be the lowest in the cell. Where hops were searched, it then settled, step by step, into any lower minimum that it reaches with its electrons kept, either over less than 0.2 eV or, if that minimum is no hop away, by a way no higher than its lowest hop. Values are for the settled form unless they say otherwise. H was searched throughout one sphere, of radius 3.5 Å about an O, so its forms lie at different places. At +1 it's a hydroxyl. At −1 it was searched as H⁻ on metal, and separately as a hydroxyl beside two electrons that metals trap within 4.2 Å of the H, and a level takes the lower of those in each method unless it says otherwise. That second search mostly began by drawing two metals together as the O between them made way. It had no learned potential, hops or settling, so how fast its form arises is unknown, and charge 0 wasn't started from it. A hop moves an O or H by over 1.5 Å to another site, or changes what an H is bonded to. It keeps any trapped electrons at every minimum and saddle on its way, and in r²SCAN has a barrier back of at least 0.15 eV. Its barrier is r²SCAN's highest saddle over the start, with no zero-point energy or correction for images. Where it has several, those within 0.1 eV of that one were tested too, and some lower ones, as where its prefactor is large. Its rate adds the waiting time over any of them that lengthens the wait by a quarter or more in some method. An untested one may still be the slowest. A rate is along that one way, and counts no time in any minimum but the start. A hop's end may fall further. A single hop may be undone, so these aren't the activation energies of diffusion. A hop is a site's lowest of its sort in r²SCAN, even where the defect would sooner ionise. A site has no value where none of that sort was converged, and may have none where its search suggests a lower one, so those that have one needn't be typical. Nor has it one in a method in which the hop is shallow, with a filled level at its start or a counted saddle over the conduction edge or within 0.3 eV of it. Rates are from harmonic transition-state theory with quantum modes and no thermal expansion, times Skodje and Truhlar's tunnelling factor for a parabolic barrier. A prefactor is one saddle's rate divided by exp(−barrier/kT), so it includes the zero-point energy, which the barrier leaves out. Every method's rate has r²SCAN's prefactor, in which any other mode within 15 cm⁻¹ of zero counts as 15. Two sites of a cell that give the same values, as where they lead to one form, count once. The methods share their sites, so they can agree on a difference that is only the sites' scatter, and the margin is only about one standard error of a difference. Against the RPA at the same structures, 36 barriers of defects with H were on average 12% lower in r²SCAN, and 7 to 8% in HSE06 and DD-PBE0, while HISS's scattered by 12%. For 24 of bare vacancies, the root mean square difference was 5% in HSE06 and DD-PBE0, 10% in r²SCAN and 14% in HISS. Converged again in cells eight times as large, in r²SCAN at the lower cutoff, 61 barriers moved by 0.10 eV (root mean square; 12% of their mean), and most where the defect rearranges the film widely. Nine more had saddles whose filled level lay over r²SCAN's conduction edge or within 0.3 eV of it, and at least four of those ionised. Even with their electrons kept at the defect, the nine fell by 25% on average (17% in HSE06 at those structures), and two by over 75%. We found no measurement of single hops in a film, or of H⁻'s, so only H⁺'s long-range diffusion was tested. For H⁺ in crystalline In₂O₃, HSE06's diffusivity at 450 °C was 6 times the measured one, within our bar of 30 times, but its activation energy was 44% (0.21 eV) too high, which misses our bar of 25%. In amorphous InGaZnO₄, HSE06's diffusivity (a geometric mean of eight cells) was off from four measured ones by a factor of 12 (from the logarithms' root mean square), within the bar of 30, being about 12 times too low at 100 °C and 19 times too high at 400. Its activation energy was 54% (0.44 eV) over the slope through those four, which misses the bar of 25%, and the other methods' were 46 to 68% over. The search was widened after the first comparison, in which HSE06 had a factor of 14 and 61%. The four are from one study, by way of a later paper's figure, of films rich in H whose ratio we took to be 1:1:1, and don't lie on one line: deuterium's slope up to 200 °C is 0.89 eV, and H's from 300 °C is 1.29. In crystalline ZnO, where we set no bar as measured slopes disagree, HSE06's diffusivity at 300 °C was about 85 times two measured ones, which traps may lower. Models of films' anneals and transistors' drift that were built on like calculations have missed their tests against measurements."}, {"for": ["In:Al = 2:1, in cells of 150 atoms, cooled at 30 K/ps"], "about": "Plane-wave PAW DFT, in periodic amorphous cells of 52 to 72 metal atoms that a learned potential quenched and r²SCAN relaxed. r²SCAN found the structures, and the hybrids are single points there. DD-PBE0 has 1/ε∞ of exact exchange, and HISS is a double range-separated hybrid. \"HSE06, relaxed\" is no single point, but has each structure converged again in HSE06. At each charge DFT relaxed starting structures about the site, and for a full shell that stayed there a learned potential proposed more. The lowest form at the site was taken, which needn't be the lowest in the cell. Where hops were searched, it then settled, step by step, into any lower minimum that it reaches with its electrons kept, either over less than 0.2 eV or, if that minimum is no hop away, by a way no higher than its lowest hop. Values are for the settled form unless they say otherwise. H was searched throughout one sphere, of radius 3.5 Å about an O, so its forms lie at different places. At +1 it's a hydroxyl. At −1 it was searched as H⁻ on metal, and separately as a hydroxyl beside two electrons that metals trap within 4.2 Å of the H, and a level takes the lower of those in each method unless it says otherwise. That second search mostly began by drawing two metals together as the O between them made way, or by making room for a lone pair on any Sn, Sb or Ge. It had no learned potential, hops or settling, so how fast its form arises is unknown, and charge 0 wasn't started from it. A hop moves an O or H by over 1.5 Å to another site, or changes what an H is bonded to. It keeps any trapped electrons at every minimum and saddle on its way, and in r²SCAN has a barrier back of at least 0.15 eV. Its barrier is r²SCAN's highest saddle over the start, with no zero-point energy or correction for images. Where it has several, those within 0.1 eV of that one were tested too, and some lower ones, as where its prefactor is large. Its rate adds the waiting time over any of them that lengthens the wait by a quarter or more in some method. An untested one may still be the slowest. A rate is along that one way, and counts no time in any minimum but the start. A hop's end may fall further. A single hop may be undone, so these aren't the activation energies of diffusion. A hop is a site's lowest of its sort in r²SCAN, even where the defect would sooner ionise. A site has no value where none of that sort was converged, and may have none where its search suggests a lower one, so those that have one needn't be typical. Nor has it one in a method in which the hop is shallow, with a filled level at its start or a counted saddle over the conduction edge or within 0.3 eV of it. Rates are from harmonic transition-state theory with quantum modes and no thermal expansion, times Skodje and Truhlar's tunnelling factor for a parabolic barrier. A prefactor is one saddle's rate divided by exp(−barrier/kT), so it includes the zero-point energy, which the barrier leaves out. Every method's rate has r²SCAN's prefactor, in which any other mode within 15 cm⁻¹ of zero counts as 15. Two sites of a cell that give the same values, as where they lead to one form, count once. The methods share their sites, so they can agree on a difference that is only the sites' scatter, and the margin is only about one standard error of a difference. A random sample of defects was repeated, across some tens of amorphous oxides of In or Sn with various other cations. Against the RPA at the same structures, 227 barriers differed by 14% of their mean in r²SCAN, 8% in HSE06, 7% in DD-PBE0 and 18% in HISS (root mean squares). On average r²SCAN's were 7% lower, and HISS's 7% higher. The following tests are of the same methods in amorphous In–Ga–Zn oxides, and not in this film. Converged again in cells eight times as large, in r²SCAN at the lower cutoff, 61 barriers moved by 0.10 eV (root mean square; 12% of their mean), and most where the defect rearranges the film widely. Nine more had saddles whose filled level lay over r²SCAN's conduction edge or within 0.3 eV of it, and at least four of those ionised. Even with their electrons kept at the defect, the nine fell by 25% on average (17% in HSE06 at those structures), and two by over 75%. Nothing that this method gives for defects in this film has been checked against measurements. Against six measured amorphous oxides with Sn or Mg, HSE06's gaps were on average 31% too narrow, and HISS's and DD-PBE0's 12 and 15% off (root mean squares). What follows is of the same method in oxides of In, Ga and Zn alone. We found no measurement of single hops in a film, or of H⁻'s, so only H⁺'s long-range diffusion was tested. For H⁺ in crystalline In₂O₃, HSE06's diffusivity at 450 °C was 6 times the measured one, within our bar of 30 times, but its activation energy was 44% (0.21 eV) too high, which misses our bar of 25%. In amorphous InGaZnO₄, HSE06's diffusivity (a geometric mean of eight cells) was off from four measured ones by a factor of 12 (from the logarithms' root mean square), within the bar of 30, being about 12 times too low at 100 °C and 19 times too high at 400. Its activation energy was 54% (0.44 eV) over the slope through those four, which misses the bar of 25%, and the other methods' were 46 to 68% over. The search was widened after the first comparison, in which HSE06 had a factor of 14 and 61%. The four are from one study, by way of a later paper's figure, of films rich in H whose ratio we took to be 1:1:1, and don't lie on one line: deuterium's slope up to 200 °C is 0.89 eV, and H's from 300 °C is 1.29. In crystalline ZnO, where we set no bar as measured slopes disagree, HSE06's diffusivity at 300 °C was about 85 times two measured ones, which traps may lower. Models of films' anneals and transistors' drift that were built on like calculations have missed their tests against measurements."}], "members": [{"member": "In:Zn = 2:1, in cells of 168 atoms, cooled at 30 K/ps", "note": "Over 26 of 32 sites, with a standard error of about 0.62. In r²SCAN the defect would probably ionise first at 12 of them, and the hop is shallow at 11 of them, where a larger cell would probably lower its barrier. At 1 of the 32 sites the hop is too fast for the theory in some method, and the mean takes its formula's rate all the same, up to kT/h.", "HSE06": 6.2, "DD-PBE0": 6.2, "HISS": 5.6, "HSE06, relaxed": 6.2}, {"member": "In:Al = 2:1, in cells of 150 atoms, cooled at 30 K/ps", "note": "Over 10 of 12 sites, with a standard error of about 0.79. In r²SCAN the defect would probably ionise first at 5 of them.", "r²SCAN": 7.2, "HSE06": 7.0, "DD-PBE0": 6.8, "HISS": 6.3, "HSE06, relaxed": 7.0}, {"member": "In:Ga = 2:1, in cells of 180 atoms, cooled at 10 K/ps", "note": "Over 26 of 32 sites, with a standard error of about 0.47. In r²SCAN the defect would probably ionise first at 5 of them. At 1 of the 32 sites the hop is too fast for the theory in some method, and the mean takes its formula's rate all the same, up to kT/h.", "r²SCAN": 7.3, "HSE06": 7.4, "DD-PBE0": 7.3, "HISS": 7.0, "HSE06, relaxed": 7.3}], "agreement": {"margin": 1.12, "all methods": {"on_each_member's_sign": {"agree": 3, "disagree": 0}, "on_each_pair's_order": {"agree": 0, "disagree": 0, "too_close_to_tell": 3}}, "DD-PBE0 against HSE06": {"on_each_member's_sign": {"agree": 3, "disagree": 0}, "on_each_pair's_order": {"agree": 0, "disagree": 0, "too_close_to_tell": 3}, "mean_difference": -0.1, "mean_absolute_difference_as_percent_of_the_mean_size": 1.5, "mean_absolute_difference_in_changes_between_members_as_percent_of_their_mean_size": null}, "HISS against HSE06": {"on_each_member's_sign": {"agree": 3, "disagree": 0}, "on_each_pair's_order": {"agree": 1, "disagree": 0, "too_close_to_tell": 2}, "mean_difference": -0.567, "mean_absolute_difference_as_percent_of_the_mean_size": 8.3, "mean_absolute_difference_in_changes_between_members_as_percent_of_their_mean_size": null}, "HSE06, relaxed against HSE06": {"on_each_member's_sign": {"agree": 3, "disagree": 0}, "on_each_pair's_order": {"agree": 0, "disagree": 0, "too_close_to_tell": 3}, "mean_difference": -0.0333, "mean_absolute_difference_as_percent_of_the_mean_size": 0.5, "mean_absolute_difference_in_changes_between_members_as_percent_of_their_mean_size": null}, "r²SCAN against HSE06": {"on_each_member's_sign": {"agree": 2, "disagree": 0}, "on_each_pair's_order": {"agree": 0, "disagree": 0, "too_close_to_tell": 1}, "mean_difference": 0.05, "mean_absolute_difference_as_percent_of_the_mean_size": 2.1, "mean_absolute_difference_in_changes_between_members_as_percent_of_their_mean_size": null}}}, {"quantity": "the mean over sites of the barrier of the lowest hop found at charge −1 (from H on metal to a hydroxyl), in eV", "methods_and_checks": [{"for": ["In:Zn = 2:1, in cells of 168 atoms, cooled at 30 K/ps", "In:Ga = 2:1, in cells of 180 atoms, cooled at 10 K/ps"], "about": "Plane-wave PAW DFT, in periodic amorphous cells of about 72 metal atoms that a learned potential quenched and r²SCAN relaxed. r²SCAN found the structures, and the hybrids are single points there. DD-PBE0 has 1/ε∞ of exact exchange, and HISS is a double range-separated hybrid. \"HSE06, relaxed\" is no single point, but has each structure converged again in HSE06. At each charge DFT relaxed starting structures about the site, and for a full shell that stayed there a learned potential proposed more. The lowest form at the site was taken, which needn't be the lowest in the cell. Where hops were searched, it then settled, step by step, into any lower minimum that it reaches with its electrons kept, either over less than 0.2 eV or, if that minimum is no hop away, by a way no higher than its lowest hop. Values are for the settled form unless they say otherwise. H was searched throughout one sphere, of radius 3.5 Å about an O, so its forms lie at different places. At +1 it's a hydroxyl. At −1 it was searched as H⁻ on metal, and separately as a hydroxyl beside two electrons that metals trap within 4.2 Å of the H, and a level takes the lower of those in each method unless it says otherwise. That second search mostly began by drawing two metals together as the O between them made way. It had no learned potential, hops or settling, so how fast its form arises is unknown, and charge 0 wasn't started from it. A hop moves an O or H by over 1.5 Å to another site, or changes what an H is bonded to. It keeps any trapped electrons at every minimum and saddle on its way, and in r²SCAN has a barrier back of at least 0.15 eV. Its barrier is r²SCAN's highest saddle over the start, with no zero-point energy or correction for images. Where it has several, those within 0.1 eV of that one were tested too, and some lower ones, as where its prefactor is large. Its rate adds the waiting time over any of them that lengthens the wait by a quarter or more in some method. An untested one may still be the slowest. A rate is along that one way, and counts no time in any minimum but the start. A hop's end may fall further. A single hop may be undone, so these aren't the activation energies of diffusion. A hop is a site's lowest of its sort in r²SCAN, even where the defect would sooner ionise. A site has no value where none of that sort was converged, and may have none where its search suggests a lower one, so those that have one needn't be typical. Nor has it one in a method in which the hop is shallow, with a filled level at its start or a counted saddle over the conduction edge or within 0.3 eV of it. Two sites of a cell that give the same values, as where they lead to one form, count once. The methods share their sites, so they can agree on a difference that is only the sites' scatter, and the margin is only about one standard error of a difference. Against the RPA at the same structures, 36 barriers of defects with H were on average 12% lower in r²SCAN, and 7 to 8% in HSE06 and DD-PBE0, while HISS's scattered by 12%. For 24 of bare vacancies, the root mean square difference was 5% in HSE06 and DD-PBE0, 10% in r²SCAN and 14% in HISS. Converged again in cells eight times as large, in r²SCAN at the lower cutoff, 61 barriers moved by 0.10 eV (root mean square; 12% of their mean), and most where the defect rearranges the film widely. Nine more had saddles whose filled level lay over r²SCAN's conduction edge or within 0.3 eV of it, and at least four of those ionised. Even with their electrons kept at the defect, the nine fell by 25% on average (17% in HSE06 at those structures), and two by over 75%. We found no measurement of single hops in a film, or of H⁻'s, so only H⁺'s long-range diffusion was tested. For H⁺ in crystalline In₂O₃, HSE06's diffusivity at 450 °C was 6 times the measured one, within our bar of 30 times, but its activation energy was 44% (0.21 eV) too high, which misses our bar of 25%. In amorphous InGaZnO₄, HSE06's diffusivity (a geometric mean of eight cells) was off from four measured ones by a factor of 12 (from the logarithms' root mean square), within the bar of 30, being about 12 times too low at 100 °C and 19 times too high at 400. Its activation energy was 54% (0.44 eV) over the slope through those four, which misses the bar of 25%, and the other methods' were 46 to 68% over. The search was widened after the first comparison, in which HSE06 had a factor of 14 and 61%. The four are from one study, by way of a later paper's figure, of films rich in H whose ratio we took to be 1:1:1, and don't lie on one line: deuterium's slope up to 200 °C is 0.89 eV, and H's from 300 °C is 1.29. In crystalline ZnO, where we set no bar as measured slopes disagree, HSE06's diffusivity at 300 °C was about 85 times two measured ones, which traps may lower. Models of films' anneals and transistors' drift that were built on like calculations have missed their tests against measurements."}, {"for": ["In:Al = 2:1, in cells of 150 atoms, cooled at 30 K/ps"], "about": "Plane-wave PAW DFT, in periodic amorphous cells of 52 to 72 metal atoms that a learned potential quenched and r²SCAN relaxed. r²SCAN found the structures, and the hybrids are single points there. DD-PBE0 has 1/ε∞ of exact exchange, and HISS is a double range-separated hybrid. \"HSE06, relaxed\" is no single point, but has each structure converged again in HSE06. At each charge DFT relaxed starting structures about the site, and for a full shell that stayed there a learned potential proposed more. The lowest form at the site was taken, which needn't be the lowest in the cell. Where hops were searched, it then settled, step by step, into any lower minimum that it reaches with its electrons kept, either over less than 0.2 eV or, if that minimum is no hop away, by a way no higher than its lowest hop. Values are for the settled form unless they say otherwise. H was searched throughout one sphere, of radius 3.5 Å about an O, so its forms lie at different places. At +1 it's a hydroxyl. At −1 it was searched as H⁻ on metal, and separately as a hydroxyl beside two electrons that metals trap within 4.2 Å of the H, and a level takes the lower of those in each method unless it says otherwise. That second search mostly began by drawing two metals together as the O between them made way, or by making room for a lone pair on any Sn, Sb or Ge. It had no learned potential, hops or settling, so how fast its form arises is unknown, and charge 0 wasn't started from it. A hop moves an O or H by over 1.5 Å to another site, or changes what an H is bonded to. It keeps any trapped electrons at every minimum and saddle on its way, and in r²SCAN has a barrier back of at least 0.15 eV. Its barrier is r²SCAN's highest saddle over the start, with no zero-point energy or correction for images. Where it has several, those within 0.1 eV of that one were tested too, and some lower ones, as where its prefactor is large. Its rate adds the waiting time over any of them that lengthens the wait by a quarter or more in some method. An untested one may still be the slowest. A rate is along that one way, and counts no time in any minimum but the start. A hop's end may fall further. A single hop may be undone, so these aren't the activation energies of diffusion. A hop is a site's lowest of its sort in r²SCAN, even where the defect would sooner ionise. A site has no value where none of that sort was converged, and may have none where its search suggests a lower one, so those that have one needn't be typical. Nor has it one in a method in which the hop is shallow, with a filled level at its start or a counted saddle over the conduction edge or within 0.3 eV of it. Two sites of a cell that give the same values, as where they lead to one form, count once. The methods share their sites, so they can agree on a difference that is only the sites' scatter, and the margin is only about one standard error of a difference. A random sample of defects was repeated, across some tens of amorphous oxides of In or Sn with various other cations. Against the RPA at the same structures, 227 barriers differed by 14% of their mean in r²SCAN, 8% in HSE06, 7% in DD-PBE0 and 18% in HISS (root mean squares). On average r²SCAN's were 7% lower, and HISS's 7% higher. The following tests are of the same methods in amorphous In–Ga–Zn oxides, and not in this film. Converged again in cells eight times as large, in r²SCAN at the lower cutoff, 61 barriers moved by 0.10 eV (root mean square; 12% of their mean), and most where the defect rearranges the film widely. Nine more had saddles whose filled level lay over r²SCAN's conduction edge or within 0.3 eV of it, and at least four of those ionised. Even with their electrons kept at the defect, the nine fell by 25% on average (17% in HSE06 at those structures), and two by over 75%. Nothing that this method gives for defects in this film has been checked against measurements. Against six measured amorphous oxides with Sn or Mg, HSE06's gaps were on average 31% too narrow, and HISS's and DD-PBE0's 12 and 15% off (root mean squares). What follows is of the same method in oxides of In, Ga and Zn alone. We found no measurement of single hops in a film, or of H⁻'s, so only H⁺'s long-range diffusion was tested. For H⁺ in crystalline In₂O₃, HSE06's diffusivity at 450 °C was 6 times the measured one, within our bar of 30 times, but its activation energy was 44% (0.21 eV) too high, which misses our bar of 25%. In amorphous InGaZnO₄, HSE06's diffusivity (a geometric mean of eight cells) was off from four measured ones by a factor of 12 (from the logarithms' root mean square), within the bar of 30, being about 12 times too low at 100 °C and 19 times too high at 400. Its activation energy was 54% (0.44 eV) over the slope through those four, which misses the bar of 25%, and the other methods' were 46 to 68% over. The search was widened after the first comparison, in which HSE06 had a factor of 14 and 61%. The four are from one study, by way of a later paper's figure, of films rich in H whose ratio we took to be 1:1:1, and don't lie on one line: deuterium's slope up to 200 °C is 0.89 eV, and H's from 300 °C is 1.29. In crystalline ZnO, where we set no bar as measured slopes disagree, HSE06's diffusivity at 300 °C was about 85 times two measured ones, which traps may lower. Models of films' anneals and transistors' drift that were built on like calculations have missed their tests against measurements."}], "members": [{"member": "In:Zn = 2:1, in cells of 168 atoms, cooled at 30 K/ps", "note": "Over 9 of 32 sites, with a standard error of about 0.13. In r²SCAN the defect would probably ionise first at 5 of them, and the hop is shallow at 7 of them, where a larger cell would probably lower its barrier.", "HSE06": 1.25, "DD-PBE0": 1.26, "HISS": 1.48, "HSE06, relaxed": 1.23}, {"member": "In:Al = 2:1, in cells of 150 atoms, cooled at 30 K/ps", "note": "Over 6 of 12 sites, with a standard error of about 0.09. In r²SCAN the defect would probably ionise first at 4 of them, and the hop is shallow at 2 of them, where a larger cell would probably lower its barrier.", "HSE06": 1.07, "DD-PBE0": 1.11, "HISS": 1.22, "HSE06, relaxed": 1.07}, {"member": "In:Ga = 2:1, in cells of 180 atoms, cooled at 10 K/ps", "note": "Over 11 of 32 sites, with a standard error of about 0.17. In r²SCAN the defect would probably ionise first at 4 of them, and the hop is shallow at 7 of them, where a larger cell would probably lower its barrier.", "HSE06": 1.24, "DD-PBE0": 1.26, "HISS": 1.45, "HSE06, relaxed": 1.23}], "agreement": {"margin": 0.24, "all methods": {"on_each_member's_sign": {"agree": 3, "disagree": 0}, "on_each_pair's_order": {"agree": 0, "disagree": 0, "too_close_to_tell": 3}}, "DD-PBE0 against HSE06": {"on_each_member's_sign": {"agree": 3, "disagree": 0}, "on_each_pair's_order": {"agree": 0, "disagree": 0, "too_close_to_tell": 3}, "mean_difference": 0.0233, "mean_absolute_difference_as_percent_of_the_mean_size": 2.0, "mean_absolute_difference_in_changes_between_members_as_percent_of_their_mean_size": null}, "HISS against HSE06": {"on_each_member's_sign": {"agree": 3, "disagree": 0}, "on_each_pair's_order": {"agree": 0, "disagree": 0, "too_close_to_tell": 3}, "mean_difference": 0.197, "mean_absolute_difference_as_percent_of_the_mean_size": 16.6, "mean_absolute_difference_in_changes_between_members_as_percent_of_their_mean_size": null}, "HSE06, relaxed against HSE06": {"on_each_member's_sign": {"agree": 3, "disagree": 0}, "on_each_pair's_order": {"agree": 0, "disagree": 0, "too_close_to_tell": 3}, "mean_difference": -0.01, "mean_absolute_difference_as_percent_of_the_mean_size": 0.8, "mean_absolute_difference_in_changes_between_members_as_percent_of_their_mean_size": null}}}, {"quantity": "the mean over sites of log10 of the rate per second of the lowest hop found at charge −1 (from H on metal to a hydroxyl), at 400 °C", "methods_and_checks": [{"for": ["In:Zn = 2:1, in cells of 168 atoms, cooled at 30 K/ps", "In:Ga = 2:1, in cells of 180 atoms, cooled at 10 K/ps"], "about": "Plane-wave PAW DFT, in periodic amorphous cells of about 72 metal atoms that a learned potential quenched and r²SCAN relaxed. r²SCAN found the structures, and the hybrids are single points there. DD-PBE0 has 1/ε∞ of exact exchange, and HISS is a double range-separated hybrid. \"HSE06, relaxed\" is no single point, but has each structure converged again in HSE06. At each charge DFT relaxed starting structures about the site, and for a full shell that stayed there a learned potential proposed more. The lowest form at the site was taken, which needn't be the lowest in the cell. Where hops were searched, it then settled, step by step, into any lower minimum that it reaches with its electrons kept, either over less than 0.2 eV or, if that minimum is no hop away, by a way no higher than its lowest hop. Values are for the settled form unless they say otherwise. H was searched throughout one sphere, of radius 3.5 Å about an O, so its forms lie at different places. At +1 it's a hydroxyl. At −1 it was searched as H⁻ on metal, and separately as a hydroxyl beside two electrons that metals trap within 4.2 Å of the H, and a level takes the lower of those in each method unless it says otherwise. That second search mostly began by drawing two metals together as the O between them made way. It had no learned potential, hops or settling, so how fast its form arises is unknown, and charge 0 wasn't started from it. A hop moves an O or H by over 1.5 Å to another site, or changes what an H is bonded to. It keeps any trapped electrons at every minimum and saddle on its way, and in r²SCAN has a barrier back of at least 0.15 eV. Its barrier is r²SCAN's highest saddle over the start, with no zero-point energy or correction for images. Where it has several, those within 0.1 eV of that one were tested too, and some lower ones, as where its prefactor is large. Its rate adds the waiting time over any of them that lengthens the wait by a quarter or more in some method. An untested one may still be the slowest. A rate is along that one way, and counts no time in any minimum but the start. A hop's end may fall further. A single hop may be undone, so these aren't the activation energies of diffusion. A hop is a site's lowest of its sort in r²SCAN, even where the defect would sooner ionise. A site has no value where none of that sort was converged, and may have none where its search suggests a lower one, so those that have one needn't be typical. Nor has it one in a method in which the hop is shallow, with a filled level at its start or a counted saddle over the conduction edge or within 0.3 eV of it. Rates are from harmonic transition-state theory with quantum modes and no thermal expansion, times Skodje and Truhlar's tunnelling factor for a parabolic barrier. A prefactor is one saddle's rate divided by exp(−barrier/kT), so it includes the zero-point energy, which the barrier leaves out. Every method's rate has r²SCAN's prefactor, in which any other mode within 15 cm⁻¹ of zero counts as 15. Two sites of a cell that give the same values, as where they lead to one form, count once. The methods share their sites, so they can agree on a difference that is only the sites' scatter, and the margin is only about one standard error of a difference. Against the RPA at the same structures, 36 barriers of defects with H were on average 12% lower in r²SCAN, and 7 to 8% in HSE06 and DD-PBE0, while HISS's scattered by 12%. For 24 of bare vacancies, the root mean square difference was 5% in HSE06 and DD-PBE0, 10% in r²SCAN and 14% in HISS. Converged again in cells eight times as large, in r²SCAN at the lower cutoff, 61 barriers moved by 0.10 eV (root mean square; 12% of their mean), and most where the defect rearranges the film widely. Nine more had saddles whose filled level lay over r²SCAN's conduction edge or within 0.3 eV of it, and at least four of those ionised. Even with their electrons kept at the defect, the nine fell by 25% on average (17% in HSE06 at those structures), and two by over 75%. We found no measurement of single hops in a film, or of H⁻'s, so only H⁺'s long-range diffusion was tested. For H⁺ in crystalline In₂O₃, HSE06's diffusivity at 450 °C was 6 times the measured one, within our bar of 30 times, but its activation energy was 44% (0.21 eV) too high, which misses our bar of 25%. In amorphous InGaZnO₄, HSE06's diffusivity (a geometric mean of eight cells) was off from four measured ones by a factor of 12 (from the logarithms' root mean square), within the bar of 30, being about 12 times too low at 100 °C and 19 times too high at 400. Its activation energy was 54% (0.44 eV) over the slope through those four, which misses the bar of 25%, and the other methods' were 46 to 68% over. The search was widened after the first comparison, in which HSE06 had a factor of 14 and 61%. The four are from one study, by way of a later paper's figure, of films rich in H whose ratio we took to be 1:1:1, and don't lie on one line: deuterium's slope up to 200 °C is 0.89 eV, and H's from 300 °C is 1.29. In crystalline ZnO, where we set no bar as measured slopes disagree, HSE06's diffusivity at 300 °C was about 85 times two measured ones, which traps may lower. Models of films' anneals and transistors' drift that were built on like calculations have missed their tests against measurements."}, {"for": ["In:Al = 2:1, in cells of 150 atoms, cooled at 30 K/ps"], "about": "Plane-wave PAW DFT, in periodic amorphous cells of 52 to 72 metal atoms that a learned potential quenched and r²SCAN relaxed. r²SCAN found the structures, and the hybrids are single points there. DD-PBE0 has 1/ε∞ of exact exchange, and HISS is a double range-separated hybrid. \"HSE06, relaxed\" is no single point, but has each structure converged again in HSE06. At each charge DFT relaxed starting structures about the site, and for a full shell that stayed there a learned potential proposed more. The lowest form at the site was taken, which needn't be the lowest in the cell. Where hops were searched, it then settled, step by step, into any lower minimum that it reaches with its electrons kept, either over less than 0.2 eV or, if that minimum is no hop away, by a way no higher than its lowest hop. Values are for the settled form unless they say otherwise. H was searched throughout one sphere, of radius 3.5 Å about an O, so its forms lie at different places. At +1 it's a hydroxyl. At −1 it was searched as H⁻ on metal, and separately as a hydroxyl beside two electrons that metals trap within 4.2 Å of the H, and a level takes the lower of those in each method unless it says otherwise. That second search mostly began by drawing two metals together as the O between them made way, or by making room for a lone pair on any Sn, Sb or Ge. It had no learned potential, hops or settling, so how fast its form arises is unknown, and charge 0 wasn't started from it. A hop moves an O or H by over 1.5 Å to another site, or changes what an H is bonded to. It keeps any trapped electrons at every minimum and saddle on its way, and in r²SCAN has a barrier back of at least 0.15 eV. Its barrier is r²SCAN's highest saddle over the start, with no zero-point energy or correction for images. Where it has several, those within 0.1 eV of that one were tested too, and some lower ones, as where its prefactor is large. Its rate adds the waiting time over any of them that lengthens the wait by a quarter or more in some method. An untested one may still be the slowest. A rate is along that one way, and counts no time in any minimum but the start. A hop's end may fall further. A single hop may be undone, so these aren't the activation energies of diffusion. A hop is a site's lowest of its sort in r²SCAN, even where the defect would sooner ionise. A site has no value where none of that sort was converged, and may have none where its search suggests a lower one, so those that have one needn't be typical. Nor has it one in a method in which the hop is shallow, with a filled level at its start or a counted saddle over the conduction edge or within 0.3 eV of it. Rates are from harmonic transition-state theory with quantum modes and no thermal expansion, times Skodje and Truhlar's tunnelling factor for a parabolic barrier. A prefactor is one saddle's rate divided by exp(−barrier/kT), so it includes the zero-point energy, which the barrier leaves out. Every method's rate has r²SCAN's prefactor, in which any other mode within 15 cm⁻¹ of zero counts as 15. Two sites of a cell that give the same values, as where they lead to one form, count once. The methods share their sites, so they can agree on a difference that is only the sites' scatter, and the margin is only about one standard error of a difference. A random sample of defects was repeated, across some tens of amorphous oxides of In or Sn with various other cations. Against the RPA at the same structures, 227 barriers differed by 14% of their mean in r²SCAN, 8% in HSE06, 7% in DD-PBE0 and 18% in HISS (root mean squares). On average r²SCAN's were 7% lower, and HISS's 7% higher. The following tests are of the same methods in amorphous In–Ga–Zn oxides, and not in this film. Converged again in cells eight times as large, in r²SCAN at the lower cutoff, 61 barriers moved by 0.10 eV (root mean square; 12% of their mean), and most where the defect rearranges the film widely. Nine more had saddles whose filled level lay over r²SCAN's conduction edge or within 0.3 eV of it, and at least four of those ionised. Even with their electrons kept at the defect, the nine fell by 25% on average (17% in HSE06 at those structures), and two by over 75%. Nothing that this method gives for defects in this film has been checked against measurements. Against six measured amorphous oxides with Sn or Mg, HSE06's gaps were on average 31% too narrow, and HISS's and DD-PBE0's 12 and 15% off (root mean squares). What follows is of the same method in oxides of In, Ga and Zn alone. We found no measurement of single hops in a film, or of H⁻'s, so only H⁺'s long-range diffusion was tested. For H⁺ in crystalline In₂O₃, HSE06's diffusivity at 450 °C was 6 times the measured one, within our bar of 30 times, but its activation energy was 44% (0.21 eV) too high, which misses our bar of 25%. In amorphous InGaZnO₄, HSE06's diffusivity (a geometric mean of eight cells) was off from four measured ones by a factor of 12 (from the logarithms' root mean square), within the bar of 30, being about 12 times too low at 100 °C and 19 times too high at 400. Its activation energy was 54% (0.44 eV) over the slope through those four, which misses the bar of 25%, and the other methods' were 46 to 68% over. The search was widened after the first comparison, in which HSE06 had a factor of 14 and 61%. The four are from one study, by way of a later paper's figure, of films rich in H whose ratio we took to be 1:1:1, and don't lie on one line: deuterium's slope up to 200 °C is 0.89 eV, and H's from 300 °C is 1.29. In crystalline ZnO, where we set no bar as measured slopes disagree, HSE06's diffusivity at 300 °C was about 85 times two measured ones, which traps may lower. Models of films' anneals and transistors' drift that were built on like calculations have missed their tests against measurements."}], "members": [{"member": "In:Zn = 2:1, in cells of 168 atoms, cooled at 30 K/ps", "note": "Over 9 of 32 sites, with a standard error of about 0.86. In r²SCAN the defect would probably ionise first at 5 of them, and the hop is shallow at 7 of them, where a larger cell would probably lower its barrier.", "HSE06": 4.9, "DD-PBE0": 4.8, "HISS": 3.2, "HSE06, relaxed": 5.1}, {"member": "In:Al = 2:1, in cells of 150 atoms, cooled at 30 K/ps", "note": "Over 6 of 12 sites, with a standard error of about 0.64. In r²SCAN the defect would probably ionise first at 4 of them, and the hop is shallow at 2 of them, where a larger cell would probably lower its barrier.", "HSE06": 5.6, "DD-PBE0": 5.3, "HISS": 4.5, "HSE06, relaxed": 5.6}, {"member": "In:Ga = 2:1, in cells of 180 atoms, cooled at 10 K/ps", "note": "Over 9 of 32 sites, with a standard error of about 1.32. In r²SCAN the defect would probably ionise first at 4 of them, and the hop is shallow at 7 of them, where a larger cell would probably lower its barrier.", "HSE06": 5.0, "DD-PBE0": 4.8, "HISS": 3.3, "HSE06, relaxed": 5.0}], "agreement": {"margin": 1.87, "all methods": {"on_each_member's_sign": {"agree": 3, "disagree": 0}, "on_each_pair's_order": {"agree": 0, "disagree": 0, "too_close_to_tell": 3}}, "DD-PBE0 against HSE06": {"on_each_member's_sign": {"agree": 3, "disagree": 0}, "on_each_pair's_order": {"agree": 0, "disagree": 0, "too_close_to_tell": 3}, "mean_difference": -0.2, "mean_absolute_difference_as_percent_of_the_mean_size": 3.9, "mean_absolute_difference_in_changes_between_members_as_percent_of_their_mean_size": null}, "HISS against HSE06": {"on_each_member's_sign": {"agree": 3, "disagree": 0}, "on_each_pair's_order": {"agree": 0, "disagree": 0, "too_close_to_tell": 3}, "mean_difference": -1.5, "mean_absolute_difference_as_percent_of_the_mean_size": 29.0, "mean_absolute_difference_in_changes_between_members_as_percent_of_their_mean_size": null}, "HSE06, relaxed against HSE06": {"on_each_member's_sign": {"agree": 3, "disagree": 0}, "on_each_pair's_order": {"agree": 0, "disagree": 0, "too_close_to_tell": 3}, "mean_difference": 0.0667, "mean_absolute_difference_as_percent_of_the_mean_size": 1.3, "mean_absolute_difference_in_changes_between_members_as_percent_of_their_mean_size": null}}}]}